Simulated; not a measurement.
{"material": "Sc in Au at 750 K", "family": "solutes at the grain boundaries of liners, plugs and other chip metals", "design": {"metal": "Au", "solute": "Sc", "kelvin": 750}, "subject": "A solute's segregation to high-angle grain boundaries of a metal", "method": "The DFT code: r²SCAN with PAW at 420 eV and Gaussian smearing of 0.2 eV, extrapolated to none, with spin where the host is Co, and a starting spin on solutes that may keep one. One solute lies in a crystal of 96 to 128 atoms, or at one of three high-angle boundaries in a periodic bicrystal of 80 to 112. The learned potential PET-OMat (or PET-MAD, for Ti, and for O and F in Co, Mo and W) picks up to four sites at each, and DFT relaxes them. The boundaries' widths, the harmonic vibrations and the thermal expansion come from such a potential. White and Coghlan's isotherm combines the sites. Each energy is corrected, from DFT's stress, for the strain that the cell would release if the grain could swell or the boundary widen. The boundary's stiffness is the potential's.", "check_against_measurements": {"summary": "No usable free energy of one solute was found measured in any of these metals, so the checks are on others. On fourteen pairs in Cu, Ni, Al, Pt and Nb, the change between two solutes was 0.28 eV off, against 0.46 for predicting no change, and on ten in Fe it was 0.55 against 0.35, mostly since P and S were 1.1 and 0.7 eV too strong, with nearly every large change in the right direction. The measured values were about 0.6 of ours, so the error grows with the strength. Four pairs in hcp metals were checked, which is too few for a verdict. Ca and Y in Mg (−0.37 and −0.25 eV) were near the −0.32 and −0.27 that we derived from single boundaries' profiles (Mouhib 2024, whose own value from the peak is about −0.16, and Robson 2016). Co and Cr in Zr were too strong by 1.2 and 0.5 eV, against tracer diffusion's −0.07 and 0 (Corvalán Moya 2007), and the cause is unchecked. In an as-grown Ru film, which needn't be at equilibrium, one impurity that segregates in our calculation wasn't enriched at the boundaries (Wang and co-workers). Nothing checks the deepest site or the added volume, and the clean boundaries' energies, which the reports print, failed a check against hot metals, by threefold in W and Mo.", "properties": {"free energy of segregation to the boundaries": {"bar": "unchecked", "least_change_taken_as_resolved": "0.7 eV"}}, "failed": {"a clean boundary's energy": "an error in a change of 0.60 in the logarithm, against a bar of 0.30 and 0.50 for predicting no change"}}, "limits": "Three ordered boundaries stand for a polycrystal's. The sites fill independently, so solutes neither attract nor repel one another, beyond their own images 5 to 10 Å away. Whether the solute would dissolve or precipitate isn't tested. A site is set aside if the boundary rebuilds around it and stays so without the solute. In the small cell one grain can slide about 1 Å towards a solute. Such sites are kept, and their number is rough. A solute with no preference comes out near −0.05 eV, since the sites that are counted can make several monolayers. The boundaries in Ti, hcp Co and Au include twins or other boundaries of low energy, since some that are more general rebuild in the potential. r²SCAN in the DFT code gives hcp Co a fault of −75 mJ/m², against a measured 27 (Korner 1983), and magnetises Pd, which is held nonmagnetic here. The causes are unchecked. A solute with spin starts from one state in each cell, and no lower one is sought. In test cells of non-magnetic metals, of which only Cu's had a grain boundary, other starts lowered none by more than 0.13 eV, except Co in Au (0.7 eV). At the twist boundaries of Ti and hcp Co, the k-mesh lacks some of the cell's symmetry along its long axis, which the DFT code may warn of. The effect wasn't measured.", "values": [{"property": "volume that one dissolved atom adds", "value": 1.722, "unit": "Å³"}, {"property": "free energy of segregation to the boundaries", "value": -0.184, "unit": "eV"}, {"property": "segregation energy at the deepest site that was calculated", "value": -0.176, "unit": "eV"}], "free_energy_of_segregation_eV_by_kelvin": {"400": -0.151, "500": -0.157, "600": -0.166, "700": -0.178, "800": -0.191, "900": -0.206}, "report": "Au is fcc here, with a = 4.124 Å and a bulk modulus of 153 GPa.\nIn the grain, Sc (in place of one Au, 12 neighbours at 2.90 Å and the next at 4.13) changes the volume by +1.72 Å³, or +10% of one Au atom's. The learned potential PET-OMat relaxed that cell, and r²SCAN's forces on it were too small to ask for a further step.\nThe energy to move one Sc from the grain to each site, without vibrations, so that a negative one attracts it. The learned potential PET-OMat picked and first relaxed these sites, and r²SCAN in the DFT code relaxed them further wherever its forces asked for that. A site's number names a place in that clean boundary, and is the same for every solute in this metal. Its count can take in other sites that are nearly alike.\n  Σ9(221) tilt, clean 0.28 J/m² at 0 K:\n    -0.09 eV, counted as 3.9 sites/nm² (in place of one Au, 0.1 Å from site 10, with like sites only 2.92 Å apart, 12 neighbours at 2.82–2.95 Å and the next at 4.05)\n    +0.02 eV, counted as 7.8 sites/nm² (in place of one Au, 0.0 Å from site 8, with like sites only 2.91 Å apart, 12 neighbours at 2.88–2.99 Å and the next at 4.00)\n    +0.08 eV, counted as 3.9 sites/nm² (in place of one Au, 0.0 Å from site 9, with like sites only 2.92 Å apart, 12 neighbours at 2.83–2.94 Å and the next at 4.06)\n  Σ11(113) tilt, clean 0.12 J/m² at 0 K:\n    -0.08 eV, counted as 14.2 sites/nm² (in place of one Au, 0.0 Å from site 2, with like sites only 2.92 Å apart, 12 neighbours at 2.85–2.93 Å and the next at 4.09)\n    -0.02 eV, counted as 14.2 sites/nm² (in place of one Au, 0.0 Å from site 4, with like sites only 2.86 Å apart, 12 neighbours at 2.86–2.97 Å and the next at 4.03)\n    +0.07 eV, counted as 14.2 sites/nm² (in place of one Au, 0.0 Å from site 1, with like sites only 2.75 Å apart, 11 neighbours at 2.72–2.94 Å and the next at 3.97)\n  Σ5(100) twist, clean 0.32 J/m² at 0 K:\n    -0.18 eV, counted as 18.8 sites/nm² (in place of one Au, 0.1 Å from site 3, 12 neighbours at 2.84–3.06 Å and the next at 4.05)\n    -0.06 eV, counted as 4.7 sites/nm² (in place of one Au, 0.1 Å from site 2, 12 neighbours at 2.97–3.04 Å and the next at 4.06)\n    -0.01 eV, counted as 4.7 sites/nm² (in place of one Au, 0.1 Å from site 5, 12 neighbours at 2.87–2.95 Å and the next at 4.09)\nTo the three boundaries together, at 750 K and a quarter of a monolayer, the free energy of segregation is -0.18 eV. It would be -0.14 without the vibrations and thermal expansion, which are the learned potential's, on the structures that it relaxed.", "cells": [{"cell": "clean grain", "dft_version": "0.2.0", "k_mesh": [6, 6, 6], "energy_eV": -1421658.4147126144, "stress_GPa": [[-0.0061, 0.0, 0.0], [0.0, -0.0061, 0.0], [0.0, 0.0, -0.0061]], "total_site_moment_bohr_magnetons": 0.0, "start_made_by": "the ideal lattice", "start_angstrom": {"symbols": ["Au", "Au", "Au", "Au", "Au", "Au", "Au", "Au", "Au", "Au", "Au", "Au", "Au", "Au", "Au", "Au", "Au", "Au", "Au", "Au", "Au", "Au", "Au", "Au", "Au", "Au", "Au", "Au", "Au", "Au", "Au", "Au", "Au", "Au", "Au", "Au", "Au", "Au", "Au", "Au", "Au", "Au", "Au", "Au", "Au", "Au", "Au", "Au", "Au", "Au", "Au", "Au", "Au", "Au", "Au", "Au", "Au", "Au", "Au", "Au", "Au", "Au", "Au", "Au", "Au", "Au", "Au", "Au", "Au", "Au", "Au", "Au", "Au", "Au", "Au", "Au", "Au", "Au", "Au", "Au", "Au", "Au", "Au", "Au", "Au", "Au", "Au", "Au", "Au", "Au", "Au", "Au", "Au", "Au", "Au", "Au", "Au", "Au", "Au", "Au", "Au", "Au", "Au", "Au", "Au", "Au", "Au", "Au"], "cell": [[12.3729, 0.0, 0.0], [0.0, 12.3729, 0.0], [0.0, 0.0, 12.3729]], "positions": [[0.0, 0.0, 0.0], [0.0, 2.06215, 2.06215], [2.06215, 0.0, 2.06215], [2.06215, 2.06215, 0.0], [0.0, 0.0, 4.1243], [0.0, 2.06215, 6.18645], [2.06215, 0.0, 6.18645], [2.06215, 2.06215, 4.1243], [0.0, 0.0, 8.2486], [0.0, 2.06215, 10.31075], [2.06215, 0.0, 10.31075], [2.06215, 2.06215, 8.2486], [0.0, 4.1243, 0.0], [0.0, 6.18645, 2.06215], [2.06215, 4.1243, 2.06215], [2.06215, 6.18645, 0.0], [0.0, 4.1243, 4.1243], [0.0, 6.18645, 6.18645], [2.06215, 4.1243, 6.18645], [2.06215, 6.18645, 4.1243], [0.0, 4.1243, 8.2486], [0.0, 6.18645, 10.31075], [2.06215, 4.1243, 10.31075], [2.06215, 6.18645, 8.2486], [0.0, 8.2486, 0.0], [0.0, 10.31075, 2.06215], [2.06215, 8.2486, 2.06215], [2.06215, 10.31075, 0.0], [0.0, 8.2486, 4.1243], [0.0, 10.31075, 6.18645], [2.06215, 8.2486, 6.18645], [2.06215, 10.31075, 4.1243], [0.0, 8.2486, 8.2486], [0.0, 10.31075, 10.31075], [2.06215, 8.2486, 10.31075], [2.06215, 10.31075, 8.2486], [4.1243, 0.0, 0.0], [4.1243, 2.06215, 2.06215], [6.18645, 0.0, 2.06215], [6.18645, 2.06215, 0.0], [4.1243, 0.0, 4.1243], [4.1243, 2.06215, 6.18645], [6.18645, 0.0, 6.18645], [6.18645, 2.06215, 4.1243], [4.1243, 0.0, 8.2486], [4.1243, 2.06215, 10.31075], [6.18645, 0.0, 10.31075], [6.18645, 2.06215, 8.2486], [4.1243, 4.1243, 0.0], [4.1243, 6.18645, 2.06215], [6.18645, 4.1243, 2.06215], [6.18645, 6.18645, 0.0], [4.1243, 4.1243, 4.1243], [4.1243, 6.18645, 6.18645], [6.18645, 4.1243, 6.18645], [6.18645, 6.18645, 4.1243], [4.1243, 4.1243, 8.2486], [4.1243, 6.18645, 10.31075], [6.18645, 4.1243, 10.31075], [6.18645, 6.18645, 8.2486], [4.1243, 8.2486, 0.0], [4.1243, 10.31075, 2.06215], [6.18645, 8.2486, 2.06215], [6.18645, 10.31075, 0.0], [4.1243, 8.2486, 4.1243], [4.1243, 10.31075, 6.18645], [6.18645, 8.2486, 6.18645], [6.18645, 10.31075, 4.1243], [4.1243, 8.2486, 8.2486], [4.1243, 10.31075, 10.31075], [6.18645, 8.2486, 10.31075], [6.18645, 10.31075, 8.2486], [8.2486, 0.0, 0.0], [8.2486, 2.06215, 2.06215], [10.31075, 0.0, 2.06215], [10.31075, 2.06215, 0.0], [8.2486, 0.0, 4.1243], [8.2486, 2.06215, 6.18645], [10.31075, 0.0, 6.18645], [10.31075, 2.06215, 4.1243], [8.2486, 0.0, 8.2486], [8.2486, 2.06215, 10.31075], [10.31075, 0.0, 10.31075], [10.31075, 2.06215, 8.2486], [8.2486, 4.1243, 0.0], [8.2486, 6.18645, 2.06215], [10.31075, 4.1243, 2.06215], [10.31075, 6.18645, 0.0], [8.2486, 4.1243, 4.1243], [8.2486, 6.18645, 6.18645], [10.31075, 4.1243, 6.18645], [10.31075, 6.18645, 4.1243], [8.2486, 4.1243, 8.2486], [8.2486, 6.18645, 10.31075], [10.31075, 4.1243, 10.31075], [10.31075, 6.18645, 8.2486], [8.2486, 8.2486, 0.0], [8.2486, 10.31075, 2.06215], [10.31075, 8.2486, 2.06215], [10.31075, 10.31075, 0.0], [8.2486, 8.2486, 4.1243], [8.2486, 10.31075, 6.18645], [10.31075, 8.2486, 6.18645], [10.31075, 10.31075, 4.1243], [8.2486, 8.2486, 8.2486], [8.2486, 10.31075, 10.31075], [10.31075, 8.2486, 10.31075], [10.31075, 10.31075, 8.2486]]}, "relaxed_by_dft_angstrom": {"symbols": ["Au", "Au", "Au", "Au", "Au", "Au", "Au", "Au", "Au", "Au", "Au", "Au", "Au", "Au", "Au", "Au", "Au", "Au", "Au", "Au", "Au", "Au", "Au", "Au", "Au", "Au", "Au", "Au", "Au", "Au", "Au", "Au", "Au", "Au", "Au", "Au", "Au", "Au", "Au", "Au", "Au", "Au", "Au", "Au", "Au", "Au", "Au", "Au", "Au", "Au", "Au", "Au", "Au", "Au", "Au", "Au", "Au", "Au", "Au", "Au", "Au", "Au", "Au", "Au", "Au", "Au", "Au", "Au", "Au", "Au", "Au", "Au", "Au", "Au", "Au", "Au", "Au", "Au", "Au", "Au", "Au", "Au", "Au", "Au", "Au", "Au", "Au", "Au", "Au", "Au", "Au", "Au", "Au", "Au", "Au", "Au", "Au", "Au", "Au", "Au", "Au", "Au", "Au", "Au", "Au", "Au", "Au", "Au"], "cell": [[12.3729, 0.0, 0.0], [0.0, 12.3729, 0.0], [0.0, 0.0, 12.3729]], "positions": [[0.0, 0.0, 0.0], [0.0, 2.06215, 2.06215], [2.06215, 0.0, 2.06215], [2.06215, 2.06215, 0.0], [0.0, 0.0, 4.1243], [0.0, 2.06215, 6.18645], [2.06215, 0.0, 6.18645], [2.06215, 2.06215, 4.1243], [0.0, 0.0, 8.2486], [0.0, 2.06215, 10.31075], [2.06215, 0.0, 10.31075], [2.06215, 2.06215, 8.2486], [0.0, 4.1243, 0.0], [0.0, 6.18645, 2.06215], [2.06215, 4.1243, 2.06215], [2.06215, 6.18645, 0.0], [0.0, 4.1243, 4.1243], [0.0, 6.18645, 6.18645], [2.06215, 4.1243, 6.18645], [2.06215, 6.18645, 4.1243], [0.0, 4.1243, 8.2486], [0.0, 6.18645, 10.31075], [2.06215, 4.1243, 10.31075], [2.06215, 6.18645, 8.2486], [0.0, 8.2486, 0.0], [0.0, 10.31075, 2.06215], [2.06215, 8.2486, 2.06215], [2.06215, 10.31075, 0.0], [0.0, 8.2486, 4.1243], [0.0, 10.31075, 6.18645], [2.06215, 8.2486, 6.18645], [2.06215, 10.31075, 4.1243], [0.0, 8.2486, 8.2486], [0.0, 10.31075, 10.31075], [2.06215, 8.2486, 10.31075], [2.06215, 10.31075, 8.2486], [4.1243, 0.0, 0.0], [4.1243, 2.06215, 2.06215], [6.18645, 0.0, 2.06215], [6.18645, 2.06215, 0.0], [4.1243, 0.0, 4.1243], [4.1243, 2.06215, 6.18645], [6.18645, 0.0, 6.18645], [6.18645, 2.06215, 4.1243], [4.1243, 0.0, 8.2486], [4.1243, 2.06215, 10.31075], [6.18645, 0.0, 10.31075], [6.18645, 2.06215, 8.2486], [4.1243, 4.1243, 0.0], [4.1243, 6.18645, 2.06215], [6.18645, 4.1243, 2.06215], [6.18645, 6.18645, 0.0], [4.1243, 4.1243, 4.1243], [4.1243, 6.18645, 6.18645], [6.18645, 4.1243, 6.18645], [6.18645, 6.18645, 4.1243], [4.1243, 4.1243, 8.2486], [4.1243, 6.18645, 10.31075], [6.18645, 4.1243, 10.31075], [6.18645, 6.18645, 8.2486], [4.1243, 8.2486, 0.0], [4.1243, 10.31075, 2.06215], [6.18645, 8.2486, 2.06215], [6.18645, 10.31075, 0.0], [4.1243, 8.2486, 4.1243], [4.1243, 10.31075, 6.18645], [6.18645, 8.2486, 6.18645], [6.18645, 10.31075, 4.1243], [4.1243, 8.2486, 8.2486], [4.1243, 10.31075, 10.31075], [6.18645, 8.2486, 10.31075], [6.18645, 10.31075, 8.2486], [8.2486, 0.0, 0.0], [8.2486, 2.06215, 2.06215], [10.31075, 0.0, 2.06215], [10.31075, 2.06215, 0.0], [8.2486, 0.0, 4.1243], [8.2486, 2.06215, 6.18645], [10.31075, 0.0, 6.18645], [10.31075, 2.06215, 4.1243], [8.2486, 0.0, 8.2486], [8.2486, 2.06215, 10.31075], [10.31075, 0.0, 10.31075], [10.31075, 2.06215, 8.2486], [8.2486, 4.1243, 0.0], [8.2486, 6.18645, 2.06215], [10.31075, 4.1243, 2.06215], [10.31075, 6.18645, 0.0], [8.2486, 4.1243, 4.1243], [8.2486, 6.18645, 6.18645], [10.31075, 4.1243, 6.18645], [10.31075, 6.18645, 4.1243], [8.2486, 4.1243, 8.2486], [8.2486, 6.18645, 10.31075], [10.31075, 4.1243, 10.31075], [10.31075, 6.18645, 8.2486], [8.2486, 8.2486, 0.0], [8.2486, 10.31075, 2.06215], [10.31075, 8.2486, 2.06215], [10.31075, 10.31075, 0.0], [8.2486, 8.2486, 4.1243], [8.2486, 10.31075, 6.18645], [10.31075, 8.2486, 6.18645], [10.31075, 10.31075, 4.1243], [8.2486, 8.2486, 8.2486], [8.2486, 10.31075, 10.31075], [10.31075, 8.2486, 10.31075], [10.31075, 10.31075, 8.2486]]}}, {"cell": "grain with one Sc", "site": "in place of one Au, 12 neighbours at 2.90 Å and the next at 4.13", "energy_from_the_grain_eV": 0.0, "k_mesh": [6, 6, 6], "energy_eV": -1410638.0095709949, "stress_GPa": [[-0.145, 0.0, -0.0], [0.0, -0.145, -0.0], [-0.0, -0.0, -0.145]], "total_site_moment_bohr_magnetons": 0.0, "start_made_by": "relaxation in the learned potential PET-OMat", "start_angstrom": {"symbols": ["Sc", "Au", "Au", "Au", "Au", "Au", "Au", "Au", "Au", "Au", "Au", "Au", "Au", "Au", "Au", "Au", "Au", "Au", "Au", "Au", "Au", "Au", "Au", "Au", "Au", "Au", "Au", "Au", "Au", "Au", "Au", "Au", "Au", "Au", "Au", "Au", "Au", "Au", "Au", "Au", "Au", "Au", "Au", "Au", "Au", "Au", "Au", "Au", "Au", "Au", "Au", "Au", "Au", "Au", "Au", "Au", "Au", "Au", "Au", "Au", "Au", "Au", "Au", "Au", "Au", "Au", "Au", "Au", "Au", "Au", "Au", "Au", "Au", "Au", "Au", "Au", "Au", "Au", "Au", "Au", "Au", "Au", "Au", "Au", "Au", "Au", "Au", "Au", "Au", "Au", "Au", "Au", "Au", "Au", "Au", "Au", "Au", "Au", "Au", "Au", "Au", "Au", "Au", "Au", "Au", "Au", "Au", "Au"], "cell": [[12.3729, 0.0, 0.0], [0.0, 12.3729, 0.0], [0.0, 0.0, 12.3729]], "positions": [[0.001141, 0.002503, 0.005775], [0.001141, 2.053378, 2.05665], [2.052017, 0.002503, 2.05665], [2.052017, 2.053378, 0.005775], [0.001141, 0.002503, 4.138126], [0.001141, 2.066711, 6.192225], [2.06535, 0.002503, 6.192225], [2.063481, 2.064843, 4.129048], [0.001141, 0.002503, 8.246325], [0.001141, 2.053378, 10.3278], [2.052017, 0.002503, 10.3278], [2.063481, 2.064843, 8.255402], [0.001141, 4.134854, 0.005775], [0.001141, 6.188953, 2.069983], [2.063481, 4.125776, 2.068115], [2.06535, 6.188953, 0.005775], [0.001141, 4.134389, 4.137661], [0.001141, 6.188953, 6.192225], [2.065442, 4.126966, 6.192225], [2.065442, 6.188953, 4.130238], [0.001141, 4.134389, 8.246789], [0.001141, 6.188953, 10.314467], [2.063481, 4.125776, 10.316335], [2.065442, 6.188953, 8.254212], [0.001141, 8.243053, 0.005775], [0.001141, 10.324528, 2.05665], [2.063481, 8.25213, 2.068115], [2.052017, 10.324528, 0.005775], [0.001141, 8.243517, 4.137661], [0.001141, 10.311195, 6.192225], [2.065442, 8.25094, 6.192225], [2.063481, 10.313063, 4.129048], [0.001141, 8.243517, 8.246789], [0.001141, 10.324528, 10.3278], [2.063481, 8.25213, 10.316335], [2.063481, 10.313063, 8.255402], [4.133492, 0.002503, 0.005775], [4.124415, 2.064843, 2.068115], [6.187591, 0.002503, 2.069983], [6.187591, 2.066711, 0.005775], [4.133028, 0.002503, 4.137661], [4.125605, 2.066803, 6.192225], [6.187591, 0.002503, 6.192225], [6.187591, 2.066803, 4.130238], [4.133028, 0.002503, 8.246789], [4.124415, 2.064843, 10.316335], [6.187591, 0.002503, 10.314467], [6.187591, 2.066803, 8.254212], [4.133028, 4.134389, 0.005775], [4.125605, 6.188953, 2.070075], [6.187591, 4.126966, 2.070075], [6.187591, 6.188953, 0.005775], [4.124714, 4.126076, 4.129348], [4.126004, 6.188953, 6.192225], [6.187591, 4.127366, 6.192225], [6.187591, 6.188953, 4.130638], [4.124714, 4.126076, 8.255102], [4.125605, 6.188953, 10.314375], [6.187591, 4.126966, 10.314375], [6.187591, 6.188953, 8.253813], [4.133028, 8.243517, 0.005775], [4.124415, 10.313063, 2.068115], [6.187591, 8.25094, 2.070075], [6.187591, 10.311195, 0.005775], [4.124714, 8.251831, 4.129348], [4.125605, 10.311103, 6.192225], [6.187591, 8.250541, 6.192225], [6.187591, 10.311103, 4.130238], [4.124714, 8.251831, 8.255102], [4.124415, 10.313063, 10.316335], [6.187591, 8.25094, 10.314375], [6.187591, 10.311103, 8.254212], [8.241691, 0.002503, 0.005775], [8.250768, 2.064843, 2.068115], [10.323166, 0.002503, 2.05665], [10.323166, 2.053378, 0.005775], [8.242155, 0.002503, 4.137661], [8.249578, 2.066803, 6.192225], [10.309833, 0.002503, 6.192225], [10.311701, 2.064843, 4.129048], [8.242155, 0.002503, 8.246789], [8.250768, 2.064843, 10.316335], [10.323166, 0.002503, 10.3278], [10.311701, 2.064843, 8.255402], [8.242155, 4.134389, 0.005775], [8.249578, 6.188953, 2.070075], [10.311701, 4.125776, 2.068115], [10.309833, 6.188953, 0.005775], [8.250469, 4.126076, 4.129348], [8.249179, 6.188953, 6.192225], [10.309741, 4.126966, 6.192225], [10.309741, 6.188953, 4.130238], [8.250469, 4.126076, 8.255102], [8.249578, 6.188953, 10.314375], [10.311701, 4.125776, 10.316335], [10.309741, 6.188953, 8.254212], [8.242155, 8.243517, 0.005775], [8.250768, 10.313063, 2.068115], [10.311701, 8.25213, 2.068115], [10.323166, 10.324528, 0.005775], [8.250469, 8.251831, 4.129348], [8.249578, 10.311103, 6.192225], [10.309741, 8.25094, 6.192225], [10.311701, 10.313063, 4.129048], [8.250469, 8.251831, 8.255102], [8.250768, 10.313063, 10.316335], [10.311701, 8.25213, 10.316335], [10.311701, 10.313063, 8.255402]]}, "relaxed_by_dft_angstrom": {"symbols": ["Sc", "Au", "Au", "Au", "Au", "Au", "Au", "Au", "Au", "Au", "Au", "Au", "Au", "Au", "Au", "Au", "Au", "Au", "Au", "Au", "Au", "Au", "Au", "Au", "Au", "Au", "Au", "Au", "Au", "Au", "Au", "Au", "Au", "Au", "Au", "Au", "Au", "Au", "Au", "Au", "Au", "Au", "Au", "Au", "Au", "Au", "Au", "Au", "Au", "Au", "Au", "Au", "Au", "Au", "Au", "Au", "Au", "Au", "Au", "Au", "Au", "Au", "Au", "Au", "Au", "Au", "Au", "Au", "Au", "Au", "Au", "Au", "Au", "Au", "Au", "Au", "Au", "Au", "Au", "Au", "Au", "Au", "Au", "Au", "Au", "Au", "Au", "Au", "Au", "Au", "Au", "Au", "Au", "Au", "Au", "Au", "Au", "Au", "Au", "Au", "Au", "Au", "Au", "Au", "Au", "Au", "Au", "Au"], "cell": [[12.3729, 0.0, 0.0], [0.0, 12.3729, 0.0], [0.0, 0.0, 12.3729]], "positions": [[0.001141, 0.002503, 0.005775], [0.001141, 2.053378, 2.05665], [2.052016, 0.002503, 2.05665], [2.052016, 2.053378, 0.005775], [0.001141, 0.002503, 4.138126], [0.001141, 2.066711, 6.192225], [2.065349, 0.002503, 6.192225], [2.063481, 2.064843, 4.129048], [0.001141, 0.002503, 8.246325], [0.001141, 2.053378, 10.3278], [2.052016, 0.002503, 10.3278], [2.063481, 2.064843, 8.255402], [0.001141, 4.134854, 0.005775], [0.001141, 6.188953, 2.069983], [2.063481, 4.125776, 2.068115], [2.065349, 6.188953, 0.005775], [0.001141, 4.134389, 4.137661], [0.001141, 6.188953, 6.192225], [2.065441, 4.126966, 6.192225], [2.065441, 6.188953, 4.130238], [0.001141, 4.134389, 8.246789], [0.001141, 6.188953, 10.314467], [2.063481, 4.125776, 10.316335], [2.065441, 6.188953, 8.254212], [0.001141, 8.243053, 0.005775], [0.001141, 10.324528, 2.05665], [2.063481, 8.25213, 2.068115], [2.052016, 10.324528, 0.005775], [0.001141, 8.243517, 4.137661], [0.001141, 10.311195, 6.192225], [2.065441, 8.25094, 6.192225], [2.063481, 10.313063, 4.129048], [0.001141, 8.243517, 8.246789], [0.001141, 10.324528, 10.3278], [2.063481, 8.25213, 10.316335], [2.063481, 10.313063, 8.255402], [4.133492, 0.002503, 0.005775], [4.124414, 2.064843, 2.068115], [6.187591, 0.002503, 2.069983], [6.187591, 2.066711, 0.005775], [4.133027, 0.002503, 4.137661], [4.125604, 2.066803, 6.192225], [6.187591, 0.002503, 6.192225], [6.187591, 2.066803, 4.130238], [4.133027, 0.002503, 8.246789], [4.124414, 2.064843, 10.316335], [6.187591, 0.002503, 10.314467], [6.187591, 2.066803, 8.254212], [4.133027, 4.134389, 0.005775], [4.125604, 6.188953, 2.070075], [6.187591, 4.126966, 2.070075], [6.187591, 6.188953, 0.005775], [4.124714, 4.126076, 4.129348], [4.126004, 6.188953, 6.192225], [6.187591, 4.127366, 6.192225], [6.187591, 6.188953, 4.130638], [4.124714, 4.126076, 8.255102], [4.125604, 6.188953, 10.314375], [6.187591, 4.126966, 10.314375], [6.187591, 6.188953, 8.253813], [4.133027, 8.243517, 0.005775], [4.124414, 10.313063, 2.068115], [6.187591, 8.25094, 2.070075], [6.187591, 10.311195, 0.005775], [4.124714, 8.25183, 4.129348], [4.125604, 10.311103, 6.192225], [6.187591, 8.250541, 6.192225], [6.187591, 10.311103, 4.130238], [4.124714, 8.25183, 8.255102], [4.124414, 10.313063, 10.316335], [6.187591, 8.25094, 10.314375], [6.187591, 10.311103, 8.254212], [8.241691, 0.002503, 0.005775], [8.250768, 2.064843, 2.068115], [10.323166, 0.002503, 2.05665], [10.323166, 2.053378, 0.005775], [8.242155, 0.002503, 4.137661], [8.249578, 2.066803, 6.192225], [10.309833, 0.002503, 6.192225], [10.311701, 2.064843, 4.129048], [8.242155, 0.002503, 8.246789], [8.250768, 2.064843, 10.316335], [10.323166, 0.002503, 10.3278], [10.311701, 2.064843, 8.255402], [8.242155, 4.134389, 0.005775], [8.249578, 6.188953, 2.070075], [10.311701, 4.125776, 2.068115], [10.309833, 6.188953, 0.005775], [8.250469, 4.126076, 4.129348], [8.249179, 6.188953, 6.192225], [10.309741, 4.126966, 6.192225], [10.309741, 6.188953, 4.130238], [8.250469, 4.126076, 8.255102], [8.249578, 6.188953, 10.314375], [10.311701, 4.125776, 10.316335], [10.309741, 6.188953, 8.254212], [8.242155, 8.243517, 0.005775], [8.250768, 10.313063, 2.068115], [10.311701, 8.25213, 2.068115], [10.323166, 10.324528, 0.005775], [8.250469, 8.25183, 4.129348], [8.249578, 10.311103, 6.192225], [10.309741, 8.25094, 6.192225], [10.311701, 10.313063, 4.129048], [8.250469, 8.25183, 8.255102], [8.250768, 10.313063, 10.316335], [10.311701, 8.25213, 10.316335], [10.311701, 10.313063, 8.255402]]}}, {"cell": "clean Σ9(221) tilt boundary", "k_mesh": [4, 4, 2], "energy_eV": -1263693.6479817806, "stress_GPa": [[1.8215, -0.0, -0.0], [-0.0, 0.8446, -0.0224], [-0.0, -0.0224, 0.1522]], "total_site_moment_bohr_magnetons": 0.0, "start_made_by": "relaxation in the learned potential PET-OMat", "start_angstrom": {"symbols": ["Au", "Au", "Au", "Au", "Au", "Au", "Au", "Au", "Au", "Au", "Au", "Au", "Au", "Au", "Au", "Au", "Au", "Au", "Au", "Au", "Au", "Au", "Au", "Au", "Au", "Au", "Au", "Au", "Au", "Au", "Au", "Au", "Au", "Au", "Au", "Au", "Au", "Au", "Au", "Au", "Au", "Au", "Au", "Au", "Au", "Au", "Au", "Au", "Au", "Au", "Au", "Au", "Au", "Au", "Au", "Au", "Au", "Au", "Au", "Au", "Au", "Au", "Au", "Au", "Au", "Au", "Au", "Au", "Au", "Au", "Au", "Au", "Au", "Au", "Au", "Au", "Au", "Au", "Au", "Au", "Au", "Au", "Au", "Au", "Au", "Au", "Au", "Au", "Au", "Au", "Au", "Au", "Au", "Au", "Au", "Au"], "cell": [[8.748961, -0.0, -0.0], [-0.0, 8.748961, -0.0], [-0.0, 0.874896, 22.723757]], "positions": [[0.733412, 8.960013, 17.651786], [2.191572, 2.654693, 18.190773], [0.733412, 5.008933, 18.8799], [2.191572, 7.443583, 19.701152], [0.733412, 1.157521, 20.371398], [2.191572, 3.588873, 20.951993], [0.733412, 5.997183, 21.730097], [2.191572, 8.419217, 22.417087], [0.733412, 1.274692, 0.333305], [2.191572, 3.696726, 1.020296], [0.733412, 6.105035, 1.798399], [2.191572, 8.536388, 2.378995], [0.733412, 2.250326, 3.049241], [2.191572, 4.684976, 3.870492], [0.733412, 7.039216, 4.559619], [2.191572, 0.733896, 5.098607], [2.191572, 6.579051, 16.989356], [0.733412, 2.227644, 15.759791], [2.191572, 4.598527, 15.063931], [0.733412, 7.06246, 14.569688], [2.191572, 0.665099, 13.858661], [0.733412, 3.07793, 13.030464], [2.191572, 5.591557, 12.386317], [0.733412, 8.031318, 11.790418], [2.191572, 1.662591, 10.959975], [0.733412, 4.102352, 10.364076], [2.191572, 6.615979, 9.719929], [0.733412, 9.02881, 8.891731], [2.191572, 2.631449, 8.180705], [0.733412, 5.095382, 7.686462], [2.191572, 7.466265, 6.990602], [0.733412, 3.114858, 5.761037], [3.649732, 8.960013, 17.651786], [5.107893, 2.654693, 18.190773], [3.649732, 5.008933, 18.8799], [5.107893, 7.443583, 19.701152], [3.649732, 1.157521, 20.371398], [5.107893, 3.588873, 20.951993], [3.649732, 5.997183, 21.730097], [5.107893, 8.419217, 22.417087], [3.649732, 1.274692, 0.333305], [5.107893, 3.696726, 1.020296], [3.649732, 6.105035, 1.798399], [5.107893, 8.536388, 2.378995], [3.649732, 2.250326, 3.049241], [5.107893, 4.684976, 3.870492], [3.649732, 7.039216, 4.559619], [5.107893, 0.733896, 5.098607], [5.107893, 6.579051, 16.989356], [3.649732, 2.227644, 15.759791], [5.107893, 4.598527, 15.063931], [3.649732, 7.06246, 14.569688], [5.107893, 0.665099, 13.858661], [3.649732, 3.07793, 13.030464], [5.107893, 5.591557, 12.386317], [3.649732, 8.031318, 11.790418], [5.107893, 1.662591, 10.959975], [3.649732, 4.102352, 10.364076], [5.107893, 6.615979, 9.719929], [3.649732, 9.02881, 8.891731], [5.107893, 2.631449, 8.180705], [3.649732, 5.095382, 7.686462], [5.107893, 7.466265, 6.990602], [3.649732, 3.114858, 5.761037], [6.566053, 8.960013, 17.651786], [8.024213, 2.654693, 18.190773], [6.566053, 5.008933, 18.8799], [8.024213, 7.443583, 19.701152], [6.566053, 1.157521, 20.371398], [8.024213, 3.588873, 20.951993], [6.566053, 5.997183, 21.730097], [8.024213, 8.419217, 22.417087], [6.566053, 1.274692, 0.333305], [8.024213, 3.696726, 1.020296], [6.566053, 6.105035, 1.798399], [8.024213, 8.536388, 2.378995], [6.566053, 2.250326, 3.049241], [8.024213, 4.684976, 3.870492], [6.566053, 7.039216, 4.559619], [8.024213, 0.733896, 5.098607], [8.024213, 6.579051, 16.989356], [6.566053, 2.227644, 15.759791], [8.024213, 4.598527, 15.063931], [6.566053, 7.06246, 14.569688], [8.024213, 0.665099, 13.858661], [6.566053, 3.07793, 13.030464], [8.024213, 5.591557, 12.386317], [6.566053, 8.031318, 11.790418], [8.024213, 1.662591, 10.959975], [6.566053, 4.102352, 10.364076], [8.024213, 6.615979, 9.719929], [6.566053, 9.02881, 8.891731], [8.024213, 2.631449, 8.180705], [6.566053, 5.095382, 7.686462], [8.024213, 7.466265, 6.990602], [6.566053, 3.114858, 5.761037]]}, "relaxed_by_dft_angstrom": {"symbols": ["Au", "Au", "Au", "Au", "Au", "Au", "Au", "Au", "Au", "Au", "Au", "Au", "Au", "Au", "Au", "Au", "Au", "Au", "Au", "Au", "Au", "Au", "Au", "Au", "Au", "Au", "Au", "Au", "Au", "Au", "Au", "Au", "Au", "Au", "Au", "Au", "Au", "Au", "Au", "Au", "Au", "Au", "Au", "Au", "Au", "Au", "Au", "Au", "Au", "Au", "Au", "Au", "Au", "Au", "Au", "Au", "Au", "Au", "Au", "Au", "Au", "Au", "Au", "Au", "Au", "Au", "Au", "Au", "Au", "Au", "Au", "Au", "Au", "Au", "Au", "Au", "Au", "Au", "Au", "Au", "Au", "Au", "Au", "Au", "Au", "Au", "Au", "Au", "Au", "Au", "Au", "Au", "Au", "Au", "Au", "Au"], "cell": [[8.748961, 0.0, 0.0], [0.0, 8.748961, 0.0], [0.0, 0.874896, 22.723757]], "positions": [[0.733412, 8.955521, 17.629233], [2.191572, 2.656861, 18.177018], [0.733412, 5.007063, 18.882518], [2.191572, 7.455437, 19.694462], [0.733412, 1.166417, 20.348328], [2.191572, 3.591299, 20.96301], [0.733412, 6.002419, 21.722182], [2.191572, 8.431066, 22.413244], [0.733412, 1.262843, 0.337149], [2.191572, 3.69149, 1.02821], [0.733412, 6.10261, 1.787383], [2.191572, 8.527492, 2.402065], [0.733412, 2.238472, 3.055931], [2.191572, 4.686846, 3.867875], [0.733412, 7.037048, 4.573375], [2.191572, 0.738388, 5.12116], [2.191572, 6.568374, 16.993431], [0.733412, 2.22723, 15.748321], [2.191572, 4.59751, 15.075037], [0.733412, 7.068918, 14.577137], [2.191572, 0.666951, 13.856788], [0.733412, 3.088457, 13.025806], [2.191572, 5.590352, 12.39871], [0.733412, 8.030089, 11.785881], [2.191572, 1.66382, 10.964511], [0.733412, 4.103557, 10.351683], [2.191572, 6.605452, 9.724587], [0.733412, 9.026958, 8.893605], [2.191572, 2.624991, 8.173255], [0.733412, 5.096399, 7.675355], [2.191572, 7.466679, 7.002071], [0.733412, 3.125535, 5.756962], [3.649732, 8.955521, 17.629233], [5.107893, 2.656861, 18.177018], [3.649732, 5.007063, 18.882518], [5.107893, 7.455437, 19.694462], [3.649732, 1.166417, 20.348328], [5.107893, 3.591299, 20.96301], [3.649732, 6.002419, 21.722182], [5.107893, 8.431066, 22.413244], [3.649732, 1.262843, 0.337149], [5.107893, 3.69149, 1.02821], [3.649732, 6.10261, 1.787383], [5.107893, 8.527492, 2.402065], [3.649732, 2.238472, 3.055931], [5.107893, 4.686846, 3.867875], [3.649732, 7.037048, 4.573375], [5.107893, 0.738388, 5.12116], [5.107893, 6.568374, 16.993431], [3.649732, 2.22723, 15.748321], [5.107893, 4.59751, 15.075037], [3.649732, 7.068918, 14.577137], [5.107893, 0.666951, 13.856788], [3.649732, 3.088457, 13.025806], [5.107893, 5.590352, 12.39871], [3.649732, 8.030089, 11.785881], [5.107893, 1.66382, 10.964511], [3.649732, 4.103557, 10.351683], [5.107893, 6.605452, 9.724587], [3.649732, 9.026958, 8.893605], [5.107893, 2.624991, 8.173255], [3.649732, 5.096399, 7.675355], [5.107893, 7.466679, 7.002071], [3.649732, 3.125535, 5.756962], [6.566053, 8.955521, 17.629233], [8.024213, 2.656861, 18.177018], [6.566053, 5.007063, 18.882518], [8.024213, 7.455437, 19.694462], [6.566053, 1.166417, 20.348328], [8.024213, 3.591299, 20.96301], [6.566053, 6.002419, 21.722182], [8.024213, 8.431066, 22.413244], [6.566053, 1.262843, 0.337149], [8.024213, 3.69149, 1.02821], [6.566053, 6.10261, 1.787383], [8.024213, 8.527492, 2.402065], [6.566053, 2.238472, 3.055931], [8.024213, 4.686846, 3.867875], [6.566053, 7.037048, 4.573375], [8.024213, 0.738388, 5.12116], [8.024213, 6.568374, 16.993431], [6.566053, 2.22723, 15.748321], [8.024213, 4.59751, 15.075037], [6.566053, 7.068918, 14.577137], [8.024213, 0.666951, 13.856788], [6.566053, 3.088457, 13.025806], [8.024213, 5.590352, 12.39871], [6.566053, 8.030089, 11.785881], [8.024213, 1.66382, 10.964511], [6.566053, 4.103557, 10.351683], [8.024213, 6.605452, 9.724587], [6.566053, 9.026958, 8.893605], [8.024213, 2.624991, 8.173255], [6.566053, 5.096399, 7.675355], [8.024213, 7.466679, 7.002071], [6.566053, 3.125535, 5.756962]]}}, {"cell": "Σ9(221) tilt boundary with one Sc", "site": "in place of one Au, 0.1 Å from site 10, with like sites only 2.92 Å apart, 12 neighbours at 2.82–2.95 Å and the next at 4.05", "energy_from_the_grain_eV": -0.089, "k_mesh": [4, 4, 2], "energy_eV": -1252673.3300795325, "stress_GPa": [[1.7087, -0.0, -0.0], [-0.0, 0.6994, 0.0506], [-0.0, 0.0506, -0.0879]], "total_site_moment_bohr_magnetons": 0.0, "start_made_by": "relaxation in the learned potential PET-OMat", "start_angstrom": {"symbols": ["Au", "Au", "Au", "Au", "Au", "Au", "Au", "Au", "Au", "Au", "Au", "Au", "Au", "Au", "Au", "Au", "Au", "Au", "Au", "Au", "Au", "Au", "Au", "Au", "Au", "Au", "Au", "Au", "Au", "Au", "Au", "Au", "Au", "Au", "Au", "Au", "Au", "Au", "Au", "Au", "Au", "Au", "Au", "Au", "Au", "Au", "Au", "Au", "Au", "Au", "Au", "Au", "Au", "Au", "Au", "Au", "Au", "Au", "Au", "Au", "Au", "Au", "Au", "Au", "Au", "Au", "Au", "Au", "Au", "Au", "Au", "Au", "Au", "Au", "Au", "Au", "Au", "Au", "Au", "Au", "Au", "Au", "Au", "Au", "Au", "Au", "Sc", "Au", "Au", "Au", "Au", "Au", "Au", "Au", "Au", "Au"], "cell": [[8.748961, 0.0, 0.0], [0.0, 8.748961, 0.0], [0.0, 0.874896, 22.723757]], "positions": [[0.740421, 8.94061, 17.639684], [2.192589, 2.646788, 18.172917], [0.734509, 4.994732, 18.886221], [2.191137, 7.4494, 19.703], [0.732974, 1.166123, 20.351772], [2.189718, 3.583003, 20.969361], [0.734111, 6.000166, 21.724668], [2.192521, 8.436132, 22.416294], [0.733305, 1.268206, 0.34428], [2.193572, 3.69953, 1.029676], [0.735024, 6.115398, 1.783239], [2.193449, 8.543783, 2.406967], [0.736487, 2.259214, 3.060378], [2.19232, 4.71211, 3.865183], [0.736504, 7.066095, 4.566489], [2.193135, 0.764518, 5.129795], [2.201346, 6.548131, 17.009031], [0.740064, 2.185097, 15.746084], [2.192497, 4.573885, 15.093517], [0.727018, 7.06163, 14.586684], [2.200958, 0.64692, 13.847071], [0.726844, 3.094659, 13.033979], [2.16624, 5.595468, 12.416763], [0.723501, 8.016141, 11.789106], [2.195964, 1.693395, 10.957594], [0.713736, 4.137898, 10.382198], [2.19412, 6.621873, 9.725195], [0.730868, 9.03602, 8.893039], [2.192675, 2.626788, 8.163293], [0.732394, 5.111102, 7.684009], [2.191582, 7.479627, 7.001158], [0.73361, 3.158244, 5.756694], [3.650676, 8.940453, 17.630565], [5.108764, 2.646788, 18.172917], [3.650676, 4.988039, 18.903528], [5.110216, 7.4494, 19.703], [3.650676, 1.161348, 20.345985], [5.111635, 3.583003, 20.969361], [3.650676, 6.00169, 21.723707], [5.108832, 8.436132, 22.416294], [3.650676, 1.266384, 0.338558], [5.107781, 3.69953, 1.029676], [3.650676, 6.115867, 1.785023], [5.107904, 8.543783, 2.406967], [3.650676, 2.255449, 3.057806], [5.109033, 4.71211, 3.865183], [3.650676, 7.06253, 4.572854], [5.108218, 0.764518, 5.129795], [5.100007, 6.548131, 17.009031], [3.650676, 2.202405, 15.743637], [5.108856, 4.573885, 15.093517], [3.650676, 7.035262, 14.585251], [5.100395, 0.64692, 13.847071], [3.650676, 3.086586, 13.025937], [5.135113, 5.595468, 12.416763], [3.650676, 8.038242, 11.782964], [5.105389, 1.693395, 10.957594], [3.650676, 4.134964, 10.358541], [5.107233, 6.621873, 9.725195], [3.650676, 9.03786, 8.902507], [5.108678, 2.626788, 8.163293], [3.650676, 5.105957, 7.686208], [5.109771, 7.479627, 7.001158], [3.650676, 3.156418, 5.750751], [6.560932, 8.94061, 17.639684], [8.025157, 2.64882, 18.167419], [6.566844, 4.994732, 18.886221], [8.025157, 7.45199, 19.702936], [6.568379, 1.166123, 20.351772], [8.025157, 3.588155, 20.964647], [6.567242, 6.000166, 21.724668], [8.025157, 8.434448, 22.414916], [6.568048, 1.268206, 0.34428], [8.025157, 3.69891, 1.032126], [6.566329, 6.115398, 1.783239], [8.025157, 8.54164, 2.405229], [6.564866, 2.259214, 3.060378], [8.025157, 4.713879, 3.865505], [6.564849, 7.066095, 4.566489], [8.025157, 0.770263, 5.117812], [8.025157, 6.569502, 17.011844], [6.561289, 2.185097, 15.746084], [8.025157, 4.575274, 15.121576], [6.574335, 7.06163, 14.586684], [8.025157, 0.661294, 13.850481], [6.574509, 3.094659, 13.033979], [8.025157, 5.585869, 12.493644], [6.577852, 8.016141, 11.789106], [8.025157, 1.664688, 10.959469], [6.587617, 4.137898, 10.382198], [8.025157, 6.599964, 9.75491], [6.570485, 9.03602, 8.893039], [8.025157, 2.637531, 8.171452], [6.568959, 5.111102, 7.684009], [8.025157, 7.484625, 6.989171], [6.567743, 3.158244, 5.756694]]}, "relaxed_by_dft_angstrom": {"symbols": ["Au", "Au", "Au", "Au", "Au", "Au", "Au", "Au", "Au", "Au", "Au", "Au", "Au", "Au", "Au", "Au", "Au", "Au", "Au", "Au", "Au", "Au", "Au", "Au", "Au", "Au", "Au", "Au", "Au", "Au", "Au", "Au", "Au", "Au", "Au", "Au", "Au", "Au", "Au", "Au", "Au", "Au", "Au", "Au", "Au", "Au", "Au", "Au", "Au", "Au", "Au", "Au", "Au", "Au", "Au", "Au", "Au", "Au", "Au", "Au", "Au", "Au", "Au", "Au", "Au", "Au", "Au", "Au", "Au", "Au", "Au", "Au", "Au", "Au", "Au", "Au", "Au", "Au", "Au", "Au", "Au", "Au", "Au", "Au", "Au", "Au", "Sc", "Au", "Au", "Au", "Au", "Au", "Au", "Au", "Au", "Au"], "cell": [[8.748961, 0.0, 0.0], [0.0, 8.748961, 0.0], [0.0, 0.874896, 22.723757]], "positions": [[0.73979, 8.946027, 17.645248], [2.194798, 2.650335, 18.177027], [0.734359, 4.995798, 18.888276], [2.189873, 7.450176, 19.704624], [0.733532, 1.163383, 20.362489], [2.18799, 3.584765, 20.971307], [0.73285, 5.998633, 21.72843], [2.193009, 8.434209, 22.415723], [0.732683, 1.272535, 0.346968], [2.193698, 3.702942, 1.029656], [0.736469, 6.116529, 1.786832], [2.194218, 8.544374, 2.400295], [0.738596, 2.259287, 3.062388], [2.192539, 4.709459, 3.864212], [0.73582, 7.064067, 4.563091], [2.193062, 0.759894, 5.127917], [2.20194, 6.549645, 17.010957], [0.73769, 2.193677, 15.751803], [2.199632, 4.574514, 15.089141], [0.722662, 7.057608, 14.588133], [2.19852, 0.64297, 13.854613], [0.72774, 3.09979, 13.036308], [2.168285, 5.59888, 12.412242], [0.725343, 8.01464, 11.796405], [2.193051, 1.693987, 10.944485], [0.712898, 4.13952, 10.390311], [2.194869, 6.626497, 9.72298], [0.726988, 9.036831, 8.8817], [2.194902, 2.620041, 8.154579], [0.733022, 5.105164, 7.69606], [2.19275, 7.471439, 6.994311], [0.732784, 3.157839, 5.755331], [3.650676, 8.941857, 17.634753], [5.106555, 2.650335, 18.177027], [3.650676, 4.991318, 18.907577], [5.11148, 7.450176, 19.704624], [3.650676, 1.163548, 20.3483], [5.113363, 3.584765, 20.971307], [3.650676, 6.000996, 21.722363], [5.108344, 8.434209, 22.415723], [3.650676, 1.270613, 0.335176], [5.107655, 3.702942, 1.029656], [3.650676, 6.115329, 1.782824], [5.107135, 8.544374, 2.400295], [3.650676, 2.251673, 3.052869], [5.108814, 4.709459, 3.864212], [3.650676, 7.06039, 4.566311], [5.108291, 0.759894, 5.127917], [5.099413, 6.549645, 17.010957], [3.650676, 2.200794, 15.747113], [5.101721, 4.574514, 15.089141], [3.650676, 7.037223, 14.590611], [5.102833, 0.64297, 13.854613], [3.650676, 3.072304, 13.019621], [5.133068, 5.59888, 12.412242], [3.650676, 8.045952, 11.783724], [5.108301, 1.693987, 10.944485], [3.650676, 4.135898, 10.355505], [5.106484, 6.626497, 9.72298], [3.650676, 9.034159, 8.893416], [5.10645, 2.620041, 8.154579], [3.650676, 5.099455, 7.683589], [5.108603, 7.471439, 6.994311], [3.650676, 3.150714, 5.744314], [6.561563, 8.946027, 17.645248], [8.025157, 2.647764, 18.178022], [6.566994, 4.995798, 18.888276], [8.025157, 7.45036, 19.704754], [6.56782, 1.163383, 20.362489], [8.025157, 3.587362, 20.967779], [6.568503, 5.998633, 21.72843], [8.025157, 8.428365, 22.418263], [6.56867, 1.272535, 0.346968], [8.025157, 3.701378, 1.03696], [6.564884, 6.116529, 1.786832], [8.025157, 8.544407, 2.398568], [6.562757, 2.259287, 3.062388], [8.025157, 4.712892, 3.864368], [6.565532, 7.064067, 4.563091], [8.025157, 0.766566, 5.112246], [8.025157, 6.570319, 17.014776], [6.563663, 2.193677, 15.751803], [8.025157, 4.584003, 15.111679], [6.578691, 7.057608, 14.588133], [8.025157, 0.667609, 13.85509], [6.573613, 3.09979, 13.036308], [8.025157, 5.593277, 12.481539], [6.57601, 8.01464, 11.796405], [8.025157, 1.659608, 10.958493], [6.588455, 4.13952, 10.390311], [8.025157, 6.605115, 9.75562], [6.574365, 9.036831, 8.8817], [8.025157, 2.642838, 8.171332], [6.568331, 5.105164, 7.69606], [8.025157, 7.476679, 6.982398], [6.568569, 3.157839, 5.755331]]}}, {"cell": "Σ9(221) tilt boundary with one Sc", "site": "in place of one Au, 0.0 Å from site 8, with like sites only 2.91 Å apart, 12 neighbours at 2.88–2.99 Å and the next at 4.00", "energy_from_the_grain_eV": 0.018, "k_mesh": [4, 4, 2], "energy_eV": -1252673.2241931662, "stress_GPa": [[1.7053, -0.0, -0.0], [-0.0, 0.6032, -0.0266], [-0.0, -0.0266, -0.0202]], "total_site_moment_bohr_magnetons": 0.0, "start_made_by": "relaxation in the learned potential PET-OMat", "start_angstrom": {"symbols": ["Au", "Au", "Au", "Au", "Au", "Au", "Au", "Au", "Au", "Au", "Au", "Au", "Au", "Au", "Au", "Au", "Au", "Au", "Au", "Au", "Au", "Au", "Au", "Au", "Au", "Au", "Au", "Au", "Au", "Au", "Au", "Au", "Au", "Au", "Au", "Au", "Au", "Au", "Au", "Au", "Au", "Au", "Au", "Au", "Au", "Au", "Au", "Au", "Au", "Au", "Au", "Au", "Au", "Au", "Au", "Au", "Au", "Au", "Au", "Au", "Au", "Au", "Au", "Au", "Au", "Au", "Au", "Au", "Au", "Au", "Au", "Au", "Au", "Au", "Au", "Au", "Au", "Au", "Au", "Au", "Au", "Au", "Au", "Au", "Au", "Au", "Au", "Sc", "Au", "Au", "Au", "Au", "Au", "Au", "Au", "Au"], "cell": [[8.748961, 0.0, 0.0], [0.0, 8.748961, 0.0], [0.0, 0.874896, 22.723757]], "positions": [[0.73463, 8.967124, 17.628466], [2.192516, 2.651572, 18.224494], [0.738541, 5.01182, 18.887616], [2.192516, 7.457391, 19.695524], [0.732611, 1.16165, 20.35951], [2.192516, 3.592668, 20.985657], [0.733997, 6.002454, 21.728103], [2.192516, 8.422448, 22.421748], [0.732343, 1.253058, 0.343379], [2.192516, 3.684833, 1.034337], [0.734056, 6.088817, 1.798197], [2.192516, 8.511407, 2.407297], [0.733523, 2.224325, 3.054445], [2.192516, 4.669822, 3.879684], [0.732103, 7.015655, 4.585908], [2.192516, 0.71937, 5.112559], [2.192516, 6.577853, 16.991988], [0.742236, 2.271974, 15.777835], [2.192516, 4.628124, 15.055368], [0.730805, 7.092788, 14.586127], [2.192516, 0.683006, 13.881567], [0.743222, 3.098277, 13.036214], [2.192516, 5.619506, 12.391563], [0.710778, 8.053533, 11.78867], [2.192516, 1.692657, 10.972112], [0.743392, 4.140067, 10.347567], [2.192516, 6.631352, 9.718485], [0.735548, 9.043188, 8.895848], [2.192516, 2.632627, 8.179922], [0.746631, 5.096417, 7.641873], [2.192516, 7.475868, 7.009728], [0.732541, 3.094131, 5.758124], [3.650403, 8.967124, 17.628466], [5.111257, 2.662325, 18.190409], [3.646492, 5.01182, 18.887616], [5.107731, 7.459463, 19.700325], [3.652421, 1.16165, 20.35951], [5.109224, 3.594281, 20.965104], [3.651036, 6.002454, 21.728103], [5.10969, 8.423964, 22.422631], [3.65269, 1.253058, 0.343379], [5.109552, 3.681989, 1.028775], [3.650976, 6.088817, 1.798197], [5.109644, 8.512267, 2.40933], [3.65151, 2.224325, 3.054445], [5.108927, 4.666576, 3.873391], [3.65293, 7.015655, 4.585908], [5.112464, 0.720882, 5.119988], [5.109914, 6.580238, 16.999305], [3.642797, 2.271974, 15.777835], [5.109235, 4.612622, 15.076844], [3.654228, 7.092788, 14.586127], [5.119613, 0.683688, 13.850907], [3.64181, 3.098277, 13.036214], [5.119792, 5.626938, 12.398181], [3.674255, 8.053533, 11.78867], [5.104439, 1.679211, 10.98295], [3.641641, 4.140067, 10.347567], [5.107625, 6.604807, 9.726928], [3.649485, 9.043188, 8.895848], [5.107499, 2.638898, 8.189172], [3.638401, 5.096417, 7.641873], [5.111458, 7.469757, 7.013756], [3.652492, 3.094131, 5.758124], [6.566997, 8.962833, 17.635489], [8.022737, 2.662325, 18.190409], [6.566997, 5.018, 18.88225], [8.026263, 7.459463, 19.700325], [6.566997, 1.167173, 20.356981], [8.02477, 3.594281, 20.965104], [6.566997, 6.001101, 21.725641], [8.024304, 8.423964, 22.422631], [6.566997, 1.255445, 0.341782], [8.024442, 3.681989, 1.028775], [6.566997, 6.089223, 1.796181], [8.02435, 8.512267, 2.40933], [6.566997, 2.22555, 3.058827], [8.025067, 4.666576, 3.873391], [6.566997, 7.012894, 4.585553], [8.02153, 0.720882, 5.119988], [8.02408, 6.580238, 16.999305], [6.566997, 2.24115, 15.760759], [8.024759, 4.612622, 15.076844], [6.566997, 7.085088, 14.542627], [8.01438, 0.683688, 13.850907], [6.566997, 3.114837, 13.034938], [8.014202, 5.626938, 12.398181], [6.566997, 8.064442, 11.75345], [8.029554, 1.679211, 10.98295], [6.566997, 4.107532, 10.351575], [8.026368, 6.604807, 9.726928], [6.566997, 9.020178, 8.936828], [8.026495, 2.638898, 8.189172], [6.566997, 5.094479, 7.664398], [8.022536, 7.469757, 7.013756], [6.566997, 3.104889, 5.766562]]}, "relaxed_by_dft_angstrom": {"symbols": ["Au", "Au", "Au", "Au", "Au", "Au", "Au", "Au", "Au", "Au", "Au", "Au", "Au", "Au", "Au", "Au", "Au", "Au", "Au", "Au", "Au", "Au", "Au", "Au", "Au", "Au", "Au", "Au", "Au", "Au", "Au", "Au", "Au", "Au", "Au", "Au", "Au", "Au", "Au", "Au", "Au", "Au", "Au", "Au", "Au", "Au", "Au", "Au", "Au", "Au", "Au", "Au", "Au", "Au", "Au", "Au", "Au", "Au", "Au", "Au", "Au", "Au", "Au", "Au", "Au", "Au", "Au", "Au", "Au", "Au", "Au", "Au", "Au", "Au", "Au", "Au", "Au", "Au", "Au", "Au", "Au", "Au", "Au", "Au", "Au", "Au", "Au", "Sc", "Au", "Au", "Au", "Au", "Au", "Au", "Au", "Au"], "cell": [[8.748961, 0.0, 0.0], [0.0, 8.748961, 0.0], [0.0, 0.874896, 22.723757]], "positions": [[0.734615, 8.963886, 17.619737], [2.192516, 2.646739, 18.22813], [0.737941, 5.008971, 18.893767], [2.192516, 7.461036, 19.696695], [0.733424, 1.156295, 20.36046], [2.192516, 3.588656, 20.98347], [0.734773, 5.999625, 21.727726], [2.192516, 8.418632, 22.426855], [0.733474, 1.257314, 0.340258], [2.192516, 3.687454, 1.032168], [0.733573, 6.090086, 1.799301], [2.192516, 8.515616, 2.40168], [0.733068, 2.226816, 3.052049], [2.192516, 4.66515, 3.877236], [0.731276, 7.013904, 4.580484], [2.192516, 0.714977, 5.105602], [2.192516, 6.563056, 17.004441], [0.74367, 2.282849, 15.78035], [2.192516, 4.633789, 15.041412], [0.73361, 7.095537, 14.603941], [2.192516, 0.679519, 13.886653], [0.739782, 3.089605, 13.032466], [2.192516, 5.618996, 12.384968], [0.708222, 8.053913, 11.799117], [2.192516, 1.684989, 10.968121], [0.743875, 4.138834, 10.348654], [2.192516, 6.641914, 9.716937], [0.738783, 9.051106, 8.879633], [2.192516, 2.643223, 8.180379], [0.744705, 5.095806, 7.646378], [2.192516, 7.46792, 7.000735], [0.732395, 3.089098, 5.757966], [3.650418, 8.963886, 17.619737], [5.110686, 2.657674, 18.194945], [3.647092, 5.008971, 18.893767], [5.10699, 7.458625, 19.703457], [3.651609, 1.156295, 20.36046], [5.107809, 3.589034, 20.965974], [3.65026, 5.999625, 21.727726], [5.108512, 8.422066, 22.421959], [3.651558, 1.257314, 0.340258], [5.109568, 3.686294, 1.029132], [3.651459, 6.090086, 1.799301], [5.109858, 8.516576, 2.400954], [3.651965, 2.226816, 3.052049], [5.108345, 4.667326, 3.873758], [3.653757, 7.013904, 4.580484], [5.113889, 0.720478, 5.113758], [5.113738, 6.572392, 17.007545], [3.641363, 2.282849, 15.78035], [5.113371, 4.617298, 15.066969], [3.651422, 7.095537, 14.603941], [5.121725, 0.680079, 13.863101], [3.645251, 3.089605, 13.032466], [5.1202, 5.630776, 12.392546], [3.676811, 8.053913, 11.799117], [5.102576, 1.670387, 10.975982], [3.641157, 4.138834, 10.348654], [5.106132, 6.619537, 9.732741], [3.64625, 9.051106, 8.879633], [5.112842, 2.646862, 8.186786], [3.640328, 5.095806, 7.646378], [5.111921, 7.469694, 7.009371], [3.652638, 3.089098, 5.757966], [6.566997, 8.960965, 17.634341], [8.023308, 2.657674, 18.194945], [6.566997, 5.012664, 18.893468], [8.027004, 7.458625, 19.703457], [6.566997, 1.162748, 20.361026], [8.026184, 3.589034, 20.965974], [6.566997, 5.998332, 21.728195], [8.025482, 8.422066, 22.421959], [6.566997, 1.260232, 0.340754], [8.024425, 3.686294, 1.029132], [6.566997, 6.092526, 1.79624], [8.024136, 8.516576, 2.400954], [6.566997, 2.230709, 3.056285], [8.025649, 4.667326, 3.873758], [6.566997, 7.014055, 4.579783], [8.020105, 0.720478, 5.113758], [8.020256, 6.572392, 17.007545], [6.566997, 2.243864, 15.765892], [8.020623, 4.617298, 15.066969], [6.566997, 7.086632, 14.550443], [8.012269, 0.680079, 13.863101], [6.566997, 3.113275, 13.03043], [8.013794, 5.630776, 12.392546], [6.566997, 8.062949, 11.773825], [8.031418, 1.670387, 10.975982], [6.566997, 4.102349, 10.348027], [8.027861, 6.619537, 9.732741], [6.566997, 9.020123, 8.93613], [8.021151, 2.646862, 8.186786], [6.566997, 5.104786, 7.668553], [8.022072, 7.469694, 7.009371], [6.566997, 3.106327, 5.766227]]}}, {"cell": "Σ9(221) tilt boundary with one Sc", "site": "in place of one Au, 0.0 Å from site 9, with like sites only 2.92 Å apart, 12 neighbours at 2.83–2.94 Å and the next at 4.06", "energy_from_the_grain_eV": 0.082, "k_mesh": [4, 4, 2], "energy_eV": -1252673.159982666, "stress_GPa": [[1.7344, -0.0, -0.0], [-0.0, 0.6185, -0.0421], [-0.0, -0.0421, -0.0543]], "total_site_moment_bohr_magnetons": 0.0, "start_made_by": "relaxation in the learned potential PET-OMat", "start_angstrom": {"symbols": ["Au", "Au", "Au", "Au", "Au", "Au", "Au", "Au", "Au", "Au", "Au", "Au", "Au", "Au", "Au", "Au", "Au", "Au", "Au", "Au", "Au", "Au", "Au", "Au", "Au", "Au", "Au", "Au", "Au", "Au", "Au", "Au", "Au", "Au", "Au", "Au", "Au", "Au", "Au", "Au", "Au", "Au", "Au", "Au", "Au", "Au", "Au", "Au", "Au", "Au", "Au", "Au", "Au", "Au", "Au", "Au", "Au", "Au", "Au", "Au", "Au", "Au", "Au", "Au", "Au", "Au", "Au", "Sc", "Au", "Au", "Au", "Au", "Au", "Au", "Au", "Au", "Au", "Au", "Au", "Au", "Au", "Au", "Au", "Au", "Au", "Au", "Au", "Au", "Au", "Au", "Au", "Au", "Au", "Au", "Au", "Au"], "cell": [[8.748961, 0.0, 0.0], [0.0, 8.748961, 0.0], [0.0, 0.874896, 22.723757]], "positions": [[0.734052, 8.929358, 17.627459], [2.195507, 2.625596, 18.19718], [0.719344, 5.021168, 18.902913], [2.166688, 7.459859, 19.69389], [0.727616, 1.166421, 20.34609], [2.19889, 3.621215, 20.983245], [0.722008, 6.027026, 21.714339], [2.194458, 8.454752, 22.419215], [0.733645, 1.276997, 0.351071], [2.199888, 3.698454, 1.049581], [0.731802, 6.121435, 1.784597], [2.190831, 8.539375, 2.415728], [0.734414, 2.250404, 3.068152], [2.1935, 4.703763, 3.866091], [0.733425, 7.053578, 4.576413], [2.188071, 0.751367, 5.145213], [2.189783, 6.536769, 16.991791], [0.734715, 2.23822, 15.7567], [2.196704, 4.586955, 15.061524], [0.736444, 7.058232, 14.566063], [2.19109, 0.664717, 13.87605], [0.737503, 3.073919, 13.019155], [2.194246, 5.588211, 12.395839], [0.735987, 8.037573, 11.789535], [2.194834, 1.659244, 10.960999], [0.734253, 4.101546, 10.354893], [2.193723, 6.610752, 9.732724], [0.734152, 9.02852, 8.892607], [2.192248, 2.624799, 8.169515], [0.734957, 5.099217, 7.68888], [2.192199, 7.463773, 7.00634], [0.735335, 3.15117, 5.755826], [3.650676, 8.91883, 17.621936], [5.105846, 2.625596, 18.19718], [3.650676, 4.991496, 18.886071], [5.134664, 7.459859, 19.69389], [3.650676, 1.18361, 20.346552], [5.102463, 3.621215, 20.983245], [3.650676, 6.033081, 21.732392], [5.106895, 8.454752, 22.419215], [3.650676, 1.274606, 0.346321], [5.101465, 3.698454, 1.049581], [3.650676, 6.11669, 1.788111], [5.110521, 8.539375, 2.415728], [3.650676, 2.231283, 3.081617], [5.107852, 4.703763, 3.866091], [3.650676, 7.053108, 4.577431], [5.113282, 0.751367, 5.145213], [5.11157, 6.536769, 16.991791], [3.650676, 2.223084, 15.767684], [5.104649, 4.586955, 15.061524], [3.650676, 7.06799, 14.590179], [5.110263, 0.664717, 13.87605], [3.650676, 3.074809, 13.024499], [5.107107, 5.588211, 12.395839], [3.650676, 8.033256, 11.801066], [5.106519, 1.659244, 10.960999], [3.650676, 4.098245, 10.353394], [5.10763, 6.610752, 9.732724], [3.650676, 9.027949, 8.891104], [5.109105, 2.624799, 8.169515], [3.650676, 5.100935, 7.689184], [5.109154, 7.463773, 7.00634], [3.650676, 3.148292, 5.758449], [6.567301, 8.929358, 17.627459], [8.025157, 2.657969, 18.180269], [6.582009, 5.021168, 18.902913], [8.025157, 7.474564, 19.669689], [6.573737, 1.166421, 20.34609], [8.025157, 3.592455, 20.983879], [6.579345, 6.027026, 21.714339], [8.025157, 8.45067, 22.406371], [6.567708, 1.276997, 0.351071], [8.025157, 3.70695, 1.03878], [6.569551, 6.121435, 1.784597], [8.025157, 8.549951, 2.440129], [6.566939, 2.250404, 3.068152], [8.025157, 4.704698, 3.863372], [6.567927, 7.053578, 4.576413], [8.025157, 0.759719, 5.162753], [8.025157, 6.559844, 16.980701], [6.566638, 2.23822, 15.7567], [8.025157, 4.586826, 15.050756], [6.564908, 7.058232, 14.566063], [8.025157, 0.663872, 13.869264], [6.56385, 3.073919, 13.019155], [8.025157, 5.591301, 12.396821], [6.565366, 8.037573, 11.789535], [8.025157, 1.663523, 10.96018], [6.5671, 4.101546, 10.354893], [8.025157, 6.609941, 9.733643], [6.567201, 9.02852, 8.892607], [8.025157, 2.623951, 8.16789], [6.566396, 5.099217, 7.68888], [8.025157, 7.459414, 7.007905], [6.566017, 3.15117, 5.755826]]}, "relaxed_by_dft_angstrom": {"symbols": ["Au", "Au", "Au", "Au", "Au", "Au", "Au", "Au", "Au", "Au", "Au", "Au", "Au", "Au", "Au", "Au", "Au", "Au", "Au", "Au", "Au", "Au", "Au", "Au", "Au", "Au", "Au", "Au", "Au", "Au", "Au", "Au", "Au", "Au", "Au", "Au", "Au", "Au", "Au", "Au", "Au", "Au", "Au", "Au", "Au", "Au", "Au", "Au", "Au", "Au", "Au", "Au", "Au", "Au", "Au", "Au", "Au", "Au", "Au", "Au", "Au", "Au", "Au", "Au", "Au", "Au", "Au", "Sc", "Au", "Au", "Au", "Au", "Au", "Au", "Au", "Au", "Au", "Au", "Au", "Au", "Au", "Au", "Au", "Au", "Au", "Au", "Au", "Au", "Au", "Au", "Au", "Au", "Au", "Au", "Au", "Au"], "cell": [[8.748961, 0.0, 0.0], [0.0, 8.748961, 0.0], [0.0, 0.874896, 22.723757]], "positions": [[0.73319, 8.936161, 17.640954], [2.194474, 2.622237, 18.201689], [0.720238, 5.019578, 18.894637], [2.165759, 7.451675, 19.700065], [0.724431, 1.153228, 20.356379], [2.194468, 3.620155, 20.976722], [0.723084, 6.028561, 21.71889], [2.194847, 8.449454, 22.4227], [0.728937, 1.284338, 0.349328], [2.198289, 3.699995, 1.047305], [0.73438, 6.124791, 1.797614], [2.192827, 8.544498, 2.403188], [0.735567, 2.256839, 3.064006], [2.193493, 4.703343, 3.874316], [0.733363, 7.057256, 4.57327], [2.186947, 0.748915, 5.136387], [2.188805, 6.549091, 16.99269], [0.736811, 2.236906, 15.758925], [2.197098, 4.591454, 15.062481], [0.735508, 7.061117, 14.562389], [2.1921, 0.666509, 13.870954], [0.738669, 3.073471, 13.020113], [2.193979, 5.589596, 12.395164], [0.734487, 8.036826, 11.787865], [2.196196, 1.65723, 10.961376], [0.736076, 4.100766, 10.354147], [2.192308, 6.608982, 9.729435], [0.733674, 9.026252, 8.893755], [2.193277, 2.623381, 8.173022], [0.73321, 5.098801, 7.683911], [2.192354, 7.463893, 7.002196], [0.736186, 3.141093, 5.758854], [3.650676, 8.926209, 17.634821], [5.106878, 2.622237, 18.201689], [3.650676, 4.98582, 18.879353], [5.135594, 7.451675, 19.700065], [3.650676, 1.180415, 20.358791], [5.106885, 3.620155, 20.976722], [3.650676, 6.026727, 21.73837], [5.106506, 8.449454, 22.4227], [3.650676, 1.282604, 0.340798], [5.103064, 3.699995, 1.047305], [3.650676, 6.112531, 1.79475], [5.108526, 8.544498, 2.403188], [3.650676, 2.236058, 3.078394], [5.10786, 4.703343, 3.874316], [3.650676, 7.055584, 4.571897], [5.114406, 0.748915, 5.136387], [5.112548, 6.549091, 16.99269], [3.650676, 2.222223, 15.768006], [5.104255, 4.591454, 15.062481], [3.650676, 7.069742, 14.59287], [5.109252, 0.666509, 13.870954], [3.650676, 3.079189, 13.026619], [5.107374, 5.589596, 12.395164], [3.650676, 8.030168, 11.800601], [5.105156, 1.65723, 10.961376], [3.650676, 4.100013, 10.354805], [5.109045, 6.608982, 9.729435], [3.650676, 9.022695, 8.890223], [5.108076, 2.623381, 8.173022], [3.650676, 5.097944, 7.688031], [5.108999, 7.463893, 7.002196], [3.650676, 3.138358, 5.760144], [6.568163, 8.936161, 17.640954], [8.025157, 2.67023, 18.175915], [6.581115, 5.019578, 18.894637], [8.025157, 7.455944, 19.665402], [6.576922, 1.153228, 20.356379], [8.025157, 3.588515, 20.979444], [6.578269, 6.028561, 21.71889], [8.025157, 8.440689, 22.408632], [6.572416, 1.284338, 0.349328], [8.025157, 3.722969, 1.039512], [6.566973, 6.124791, 1.797614], [8.025157, 8.553006, 2.428791], [6.565786, 2.256839, 3.064006], [8.025157, 4.703809, 3.873727], [6.56799, 7.057256, 4.57327], [8.025157, 0.758236, 5.15083], [8.025157, 6.565889, 16.974628], [6.564542, 2.236906, 15.758925], [8.025157, 4.587559, 15.051283], [6.565845, 7.061117, 14.562389], [8.025157, 0.667219, 13.872523], [6.562684, 3.073471, 13.020113], [8.025157, 5.587331, 12.392787], [6.566866, 8.036826, 11.787865], [8.025157, 1.663518, 10.961092], [6.565277, 4.100766, 10.354147], [8.025157, 6.608123, 9.730111], [6.567679, 9.026252, 8.893755], [8.025157, 2.625185, 8.171883], [6.568142, 5.098801, 7.683911], [8.025157, 7.464398, 7.003139], [6.565166, 3.141093, 5.758854]]}}, {"cell": "clean Σ11(113) tilt boundary", "k_mesh": [4, 4, 2], "energy_eV": -1263695.1050534805, "stress_GPa": [[1.6013, 0.0228, -0.0602], [0.0228, 1.009, -0.0839], [-0.0602, -0.0839, 0.1366]], "total_site_moment_bohr_magnetons": 0.0, "start_made_by": "relaxation in the learned potential PET-OMat", "start_angstrom": {"symbols": ["Au", "Au", "Au", "Au", "Au", "Au", "Au", "Au", "Au", "Au", "Au", "Au", "Au", "Au", "Au", "Au", "Au", "Au", "Au", "Au", "Au", "Au", "Au", "Au", "Au", "Au", "Au", "Au", "Au", "Au", "Au", "Au", "Au", "Au", "Au", "Au", "Au", "Au", "Au", "Au", "Au", "Au", "Au", "Au", "Au", "Au", "Au", "Au", "Au", "Au", "Au", "Au", "Au", "Au", "Au", "Au", "Au", "Au", "Au", "Au", "Au", "Au", "Au", "Au", "Au", "Au", "Au", "Au", "Au", "Au", "Au", "Au", "Au", "Au", "Au", "Au", "Au", "Au", "Au", "Au", "Au", "Au", "Au", "Au", "Au", "Au", "Au", "Au", "Au", "Au", "Au", "Au", "Au", "Au", "Au", "Au"], "cell": [[8.748961, 0.0, -0.0], [0.0, 9.672341, 0.0], [-1.45816, 0.322411, 20.203903]], "positions": [[1.474496, 0.889188, 15.903014], [1.472455, 3.501271, 17.052538], [0.012107, 1.27836, 18.371809], [0.009896, 3.880504, 19.562474], [2.925532, 1.340649, 0.649553], [2.923322, 3.942793, 1.840217], [1.462973, 1.719882, 3.159488], [1.460933, 4.331966, 4.309012], [0.013176, 3.117841, 14.535569], [1.46879, 0.89803, 13.159774], [1.469209, 3.515287, 12.022887], [0.009664, 1.307419, 10.686783], [2.925765, 3.913735, 9.525243], [1.46622, 1.705866, 8.18914], [1.466639, 4.323123, 7.052253], [2.922253, 2.103312, 5.676458], [2.932656, 5.725358, 15.903014], [2.930615, 8.337442, 17.052538], [1.470267, 6.114531, 18.371809], [1.468057, 8.716675, 19.562474], [4.383692, 6.17682, 0.649553], [4.381482, 8.778964, 1.840217], [2.921134, 6.556053, 3.159488], [2.919093, 9.168136, 4.309012], [1.471336, 7.954012, 14.535569], [2.92695, 5.734201, 13.159774], [2.927369, 8.351458, 12.022887], [1.467824, 6.143589, 10.686783], [4.383925, 8.749905, 9.525243], [2.92438, 6.542037, 8.18914], [2.924799, 9.159294, 7.052253], [4.380413, 6.939483, 5.676458], [4.390816, 0.889188, 15.903014], [4.388776, 3.501271, 17.052538], [2.928428, 1.27836, 18.371809], [2.926217, 3.880504, 19.562474], [5.841853, 1.340649, 0.649553], [5.839642, 3.942793, 1.840217], [4.379294, 1.719882, 3.159488], [4.377253, 4.331966, 4.309012], [2.929496, 3.117841, 14.535569], [4.38511, 0.89803, 13.159774], [4.385529, 3.515287, 12.022887], [2.925984, 1.307419, 10.686783], [5.842086, 3.913735, 9.525243], [4.382541, 1.705866, 8.18914], [4.382959, 4.323123, 7.052253], [5.838574, 2.103312, 5.676458], [5.848977, 5.725358, 15.903014], [5.846936, 8.337442, 17.052538], [4.386588, 6.114531, 18.371809], [4.384377, 8.716675, 19.562474], [7.300013, 6.17682, 0.649553], [7.297802, 8.778964, 1.840217], [5.837454, 6.556053, 3.159488], [5.835413, 9.168136, 4.309012], [4.387656, 7.954012, 14.535569], [5.84327, 5.734201, 13.159774], [5.843689, 8.351458, 12.022887], [4.384144, 6.143589, 10.686783], [7.300246, 8.749905, 9.525243], [5.840701, 6.542037, 8.18914], [5.84112, 9.159294, 7.052253], [7.296734, 6.939483, 5.676458], [7.307137, 0.889188, 15.903014], [7.305096, 3.501271, 17.052538], [5.844748, 1.27836, 18.371809], [5.842537, 3.880504, 19.562474], [0.009212, 1.340649, 0.649553], [0.007001, 3.942793, 1.840217], [7.295614, 1.719882, 3.159488], [7.293574, 4.331966, 4.309012], [5.845817, 3.117841, 14.535569], [7.301431, 0.89803, 13.159774], [7.30185, 3.515287, 12.022887], [5.842305, 1.307419, 10.686783], [0.009445, 3.913735, 9.525243], [7.298861, 1.705866, 8.18914], [7.29928, 4.323123, 7.052253], [0.005933, 2.103312, 5.676458], [0.016336, 5.725358, 15.903014], [0.014295, 8.337442, 17.052538], [7.302908, 6.114531, 18.371809], [7.300698, 8.716675, 19.562474], [1.467372, 6.17682, 0.649553], [1.465161, 8.778964, 1.840217], [0.004813, 6.556053, 3.159488], [0.002772, 9.168136, 4.309012], [7.303977, 7.954012, 14.535569], [0.010629, 5.734201, 13.159774], [0.011048, 8.351458, 12.022887], [7.300465, 6.143589, 10.686783], [1.467605, 8.749905, 9.525243], [0.00806, 6.542037, 8.18914], [0.008479, 9.159294, 7.052253], [1.464093, 6.939483, 5.676458]]}, "relaxed_by_dft_angstrom": {"symbols": ["Au", "Au", "Au", "Au", "Au", "Au", "Au", "Au", "Au", "Au", "Au", "Au", "Au", "Au", "Au", "Au", "Au", "Au", "Au", "Au", "Au", "Au", "Au", "Au", "Au", "Au", "Au", "Au", "Au", "Au", "Au", "Au", "Au", "Au", "Au", "Au", "Au", "Au", "Au", "Au", "Au", "Au", "Au", "Au", "Au", "Au", "Au", "Au", "Au", "Au", "Au", "Au", "Au", "Au", "Au", "Au", "Au", "Au", "Au", "Au", "Au", "Au", "Au", "Au", "Au", "Au", "Au", "Au", "Au", "Au", "Au", "Au", "Au", "Au", "Au", "Au", "Au", "Au", "Au", "Au", "Au", "Au", "Au", "Au", "Au", "Au", "Au", "Au", "Au", "Au", "Au", "Au", "Au", "Au", "Au", "Au"], "cell": [[8.748961, 0.0, 0.0], [0.0, 9.672341, 0.0], [-1.45816, 0.322411, 20.203903]], "positions": [[1.462733, 0.82337, 15.901835], [1.465332, 3.448402, 17.048125], [0.008065, 1.247848, 18.374719], [0.009498, 3.867455, 19.557189], [2.92593, 1.353698, 0.654838], [2.927363, 3.973306, 1.837307], [1.470097, 1.772751, 3.163901], [1.472696, 4.397784, 4.310191], [0.010022, 3.039723, 14.536268], [1.473554, 0.843399, 13.15572], [1.470501, 3.47619, 12.028495], [0.010741, 1.298794, 10.679949], [2.924688, 3.92236, 9.532078], [1.464928, 1.744964, 8.183531], [1.461875, 4.377754, 7.056307], [2.925407, 2.181431, 5.675758], [2.920893, 5.65954, 15.901835], [2.923492, 8.284573, 17.048125], [1.466226, 6.084018, 18.374719], [1.467659, 8.703626, 19.557189], [4.384091, 6.189869, 0.654838], [4.385524, 8.809476, 1.837307], [2.928257, 6.608922, 3.163901], [2.930856, 9.233954, 4.310191], [1.468182, 7.875893, 14.536268], [2.931714, 5.67957, 13.15572], [2.928662, 8.31236, 12.028495], [1.468901, 6.134964, 10.679949], [4.382848, 8.75853, 9.532078], [2.923088, 6.581134, 8.183531], [2.920035, 9.213925, 7.056307], [4.383567, 7.017601, 5.675758], [4.379053, 0.82337, 15.901835], [4.381652, 3.448402, 17.048125], [2.924386, 1.247848, 18.374719], [2.925819, 3.867455, 19.557189], [5.842251, 1.353698, 0.654838], [5.843684, 3.973306, 1.837307], [4.386417, 1.772751, 3.163901], [4.389017, 4.397784, 4.310191], [2.926343, 3.039723, 14.536268], [4.389874, 0.843399, 13.15572], [4.386822, 3.47619, 12.028495], [2.927061, 1.298794, 10.679949], [5.841008, 3.92236, 9.532078], [4.381248, 1.744964, 8.183531], [4.378195, 4.377754, 7.056307], [5.841727, 2.181431, 5.675758], [5.837213, 5.65954, 15.901835], [5.839812, 8.284573, 17.048125], [4.382546, 6.084018, 18.374719], [4.383979, 8.703626, 19.557189], [7.300411, 6.189869, 0.654838], [7.301844, 8.809476, 1.837307], [5.844578, 6.608922, 3.163901], [5.847177, 9.233954, 4.310191], [4.384503, 7.875893, 14.536268], [5.848035, 5.67957, 13.15572], [5.844982, 8.31236, 12.028495], [4.385221, 6.134964, 10.679949], [7.299168, 8.75853, 9.532078], [5.839408, 6.581134, 8.183531], [5.836355, 9.213925, 7.056307], [7.299887, 7.017601, 5.675758], [7.295373, 0.82337, 15.901835], [7.297973, 3.448402, 17.048125], [5.840706, 1.247848, 18.374719], [5.842139, 3.867455, 19.557189], [0.00961, 1.353698, 0.654838], [0.011043, 3.973306, 1.837307], [7.302738, 1.772751, 3.163901], [7.305337, 4.397784, 4.310191], [5.842663, 3.039723, 14.536268], [7.306195, 0.843399, 13.15572], [7.303142, 3.47619, 12.028495], [5.843382, 1.298794, 10.679949], [0.008368, 3.92236, 9.532078], [7.297568, 1.744964, 8.183531], [7.294516, 4.377754, 7.056307], [0.009086, 2.181431, 5.675758], [0.004572, 5.65954, 15.901835], [0.007172, 8.284573, 17.048125], [7.298866, 6.084018, 18.374719], [7.300299, 8.703626, 19.557189], [1.46777, 6.189869, 0.654838], [1.469203, 8.809476, 1.837307], [0.011937, 6.608922, 3.163901], [0.014536, 9.233954, 4.310191], [7.300823, 7.875893, 14.536268], [0.015394, 5.67957, 13.15572], [0.012341, 8.31236, 12.028495], [7.301542, 6.134964, 10.679949], [1.466528, 8.75853, 9.532078], [0.006767, 6.581134, 8.183531], [0.003715, 9.213925, 7.056307], [1.467247, 7.017601, 5.675758]]}}, {"cell": "Σ11(113) tilt boundary with one Sc", "site": "in place of one Au, 0.0 Å from site 2, with like sites only 2.92 Å apart, 12 neighbours at 2.85–2.93 Å and the next at 4.09", "energy_from_the_grain_eV": -0.076, "k_mesh": [4, 4, 2], "energy_eV": -1252674.7752375568, "stress_GPa": [[1.5183, 0.0134, -0.0311], [0.0134, 0.8468, -0.0357], [-0.0311, -0.0357, -0.0591]], "total_site_moment_bohr_magnetons": 0.0, "start_made_by": "relaxation in the learned potential PET-OMat", "start_angstrom": {"symbols": ["Au", "Sc", "Au", "Au", "Au", "Au", "Au", "Au", "Au", "Au", "Au", "Au", "Au", "Au", "Au", "Au", "Au", "Au", "Au", "Au", "Au", "Au", "Au", "Au", "Au", "Au", "Au", "Au", "Au", "Au", "Au", "Au", "Au", "Au", "Au", "Au", "Au", "Au", "Au", "Au", "Au", "Au", "Au", "Au", "Au", "Au", "Au", "Au", "Au", "Au", "Au", "Au", "Au", "Au", "Au", "Au", "Au", "Au", "Au", "Au", "Au", "Au", "Au", "Au", "Au", "Au", "Au", "Au", "Au", "Au", "Au", "Au", "Au", "Au", "Au", "Au", "Au", "Au", "Au", "Au", "Au", "Au", "Au", "Au", "Au", "Au", "Au", "Au", "Au", "Au", "Au", "Au", "Au", "Au", "Au", "Au"], "cell": [[8.748961, 0.0, 0.0], [0.0, 9.672341, 0.0], [-1.45816, 0.322411, 20.203903]], "positions": [[1.458584, 0.811207, 15.901081], [1.460613, 3.422801, 17.060815], [0.015961, 1.24923, 18.368541], [0.016585, 3.873508, 19.554268], [2.925759, 1.380565, 0.671621], [2.929715, 4.008978, 1.846039], [1.471236, 1.801413, 3.1677], [1.478513, 4.426124, 4.319585], [0.020232, 3.01987, 14.557085], [1.471776, 0.828091, 13.159089], [1.474328, 3.469451, 12.026965], [0.013814, 1.298491, 10.688522], [2.929007, 3.929948, 9.533041], [1.470639, 1.759569, 8.190792], [1.463808, 4.396555, 7.063018], [2.92814, 2.202623, 5.678921], [2.905253, 5.613029, 15.909171], [2.916822, 8.258517, 17.048467], [1.465297, 6.068513, 18.372346], [1.46838, 8.724762, 19.566524], [4.384952, 6.208833, 0.660345], [4.387963, 8.835311, 1.839986], [2.931483, 6.641025, 3.168358], [2.930413, 9.261666, 4.312361], [1.464276, 7.82286, 14.530558], [2.944916, 5.658648, 13.153997], [2.93062, 8.305854, 12.039387], [1.473532, 6.140382, 10.686706], [4.382765, 8.767849, 9.532597], [2.924891, 6.597922, 8.186445], [2.924479, 9.233686, 7.058403], [4.38571, 7.042101, 5.680219], [4.380042, 0.787522, 15.904726], [4.354078, 3.420277, 17.053677], [2.913748, 1.249895, 18.368502], [2.920082, 3.873997, 19.553463], [5.842957, 1.369702, 0.655253], [5.851064, 3.99242, 1.861184], [4.389566, 1.800638, 3.166996], [4.391922, 4.425811, 4.315133], [2.909788, 3.022292, 14.556074], [4.392922, 0.838926, 13.155742], [4.397949, 3.469605, 12.015899], [2.930999, 1.300086, 10.687811], [5.842795, 3.934945, 9.522492], [4.385253, 1.761078, 8.186198], [4.377477, 4.398815, 7.055948], [5.845071, 2.206982, 5.681475], [5.831031, 5.626595, 15.907268], [5.836879, 8.255096, 17.05484], [4.388453, 6.078466, 18.383433], [4.388647, 8.697319, 19.568394], [7.301917, 6.186873, 0.673389], [7.302578, 8.831642, 1.84349], [5.848317, 6.639007, 3.170357], [5.846363, 9.26344, 4.315561], [4.385711, 7.863447, 14.534946], [5.850832, 5.668917, 13.160396], [5.844586, 8.303498, 12.022861], [4.386217, 6.139973, 10.681573], [7.305393, 8.767024, 9.534683], [5.841437, 6.599679, 8.189348], [5.841569, 9.234771, 7.060408], [7.301231, 7.046398, 5.684154], [7.286391, 0.786013, 15.904101], [7.316391, 3.418594, 17.054032], [5.840039, 1.233163, 18.381084], [5.843276, 3.865065, 19.56758], [0.008128, 1.369888, 0.656464], [0.010359, 3.992772, 1.86257], [7.304738, 1.801862, 3.171578], [7.308997, 4.43247, 4.336695], [5.839274, 3.016021, 14.537262], [7.29969, 0.837218, 13.154922], [7.297442, 3.469439, 12.017397], [5.846311, 1.298094, 10.676347], [0.015836, 3.928905, 9.540202], [7.304268, 1.759339, 8.18895], [7.302293, 4.399364, 7.074375], [0.012858, 2.205429, 5.682174], [0.00637, 5.611815, 15.909598], [0.007963, 8.257902, 17.048513], [7.292045, 6.077553, 18.383938], [7.296915, 8.696971, 19.568542], [1.470147, 6.209188, 0.660643], [1.467426, 8.835361, 1.840245], [0.015245, 6.63825, 3.17137], [0.014849, 9.263483, 4.316376], [7.291375, 7.861042, 14.534753], [0.009539, 5.657411, 13.154297], [0.01086, 8.304209, 12.039429], [7.306631, 6.139054, 10.682226], [1.471114, 8.7682, 9.539566], [0.013201, 6.60027, 8.190707], [0.010559, 9.234593, 7.061556], [1.468412, 7.042159, 5.67992]]}, "relaxed_by_dft_angstrom": {"symbols": ["Au", "Sc", "Au", "Au", "Au", "Au", "Au", "Au", "Au", "Au", "Au", "Au", "Au", "Au", "Au", "Au", "Au", "Au", "Au", "Au", "Au", "Au", "Au", "Au", "Au", "Au", "Au", "Au", "Au", "Au", "Au", "Au", "Au", "Au", "Au", "Au", "Au", "Au", "Au", "Au", "Au", "Au", "Au", "Au", "Au", "Au", "Au", "Au", "Au", "Au", "Au", "Au", "Au", "Au", "Au", "Au", "Au", "Au", "Au", "Au", "Au", "Au", "Au", "Au", "Au", "Au", "Au", "Au", "Au", "Au", "Au", "Au", "Au", "Au", "Au", "Au", "Au", "Au", "Au", "Au", "Au", "Au", "Au", "Au", "Au", "Au", "Au", "Au", "Au", "Au", "Au", "Au", "Au", "Au", "Au", "Au"], "cell": [[8.748961, 0.0, 0.0], [0.0, 9.672341, 0.0], [-1.45816, 0.322411, 20.203903]], "positions": [[1.460055, 0.830951, 15.902612], [1.464753, 3.43001, 17.066045], [0.015494, 1.248149, 18.370406], [0.012208, 3.85762, 19.554014], [2.925328, 1.363904, 0.680009], [2.926677, 4.002697, 1.845946], [1.472029, 1.79818, 3.171294], [1.478164, 4.427412, 4.318643], [0.03103, 3.041977, 14.557212], [1.474652, 0.83103, 13.163654], [1.474436, 3.471302, 12.032247], [0.012867, 1.297534, 10.693484], [2.925308, 3.925611, 9.532679], [1.468359, 1.754764, 8.191367], [1.464194, 4.396089, 7.063792], [2.929503, 2.207067, 5.683139], [2.913039, 5.622206, 15.913619], [2.91424, 8.268123, 17.048873], [1.46355, 6.056673, 18.372798], [1.464185, 8.711735, 19.565327], [4.382247, 6.195712, 0.656152], [4.388706, 8.820514, 1.837698], [2.930715, 6.641362, 3.171044], [2.933129, 9.266009, 4.31229], [1.469057, 7.828155, 14.535415], [2.944546, 5.669886, 13.156972], [2.930182, 8.307987, 12.032268], [1.469573, 6.133542, 10.687057], [4.382869, 8.765269, 9.53016], [2.922984, 6.599075, 8.188998], [2.925911, 9.233387, 7.059177], [4.388113, 7.043119, 5.680446], [4.383719, 0.806774, 15.905235], [4.357918, 3.432382, 17.06142], [2.912398, 1.248759, 18.370304], [2.914944, 3.859009, 19.558073], [5.841403, 1.357478, 0.658235], [5.845789, 3.98566, 1.861928], [4.386932, 1.800344, 3.167443], [4.394898, 4.429011, 4.315054], [2.90845, 3.041143, 14.562731], [4.394903, 0.844754, 13.153289], [4.393274, 3.471155, 12.014302], [2.929098, 1.299014, 10.688209], [5.840742, 3.931232, 9.519251], [4.386762, 1.759696, 8.185268], [4.37596, 4.399586, 7.057709], [5.848006, 2.202783, 5.680765], [5.836269, 5.640597, 15.901644], [5.837653, 8.266152, 17.050816], [4.386655, 6.074673, 18.380756], [4.387008, 8.685459, 19.566423], [7.301665, 6.171336, 0.671208], [7.30216, 8.820449, 1.837842], [5.848464, 6.63786, 3.167988], [5.848732, 9.266991, 4.31104], [4.391125, 7.885463, 14.53507], [5.848411, 5.673513, 13.156442], [5.84496, 8.304, 12.021738], [4.382775, 6.135994, 10.681123], [7.305369, 8.765173, 9.53383], [5.842103, 6.596147, 8.19113], [5.842541, 9.229013, 7.059702], [7.304283, 7.044179, 5.683675], [7.288614, 0.804203, 15.905846], [7.320492, 3.428785, 17.052769], [5.838064, 1.233498, 18.384649], [5.841112, 3.856866, 19.573151], [0.009109, 1.354694, 0.659585], [0.011344, 3.983466, 1.863679], [7.303836, 1.802527, 3.165937], [7.309037, 4.434082, 4.335681], [5.841997, 3.03442, 14.532037], [7.301556, 0.845849, 13.154804], [7.297562, 3.470819, 12.013285], [5.844272, 1.294819, 10.677261], [0.014162, 3.923039, 9.538426], [7.302151, 1.755905, 8.189244], [7.303077, 4.397372, 7.073723], [0.011554, 2.202483, 5.683343], [0.011426, 5.62101, 15.911566], [0.013226, 8.265651, 17.047139], [7.28946, 6.073406, 18.378637], [7.293919, 8.68553, 19.563948], [1.468686, 6.194688, 0.655017], [1.466316, 8.82007, 1.841589], [0.013413, 6.635059, 3.168658], [0.013, 9.264588, 4.311877], [7.291414, 7.883414, 14.533604], [0.005192, 5.666579, 13.154966], [0.010986, 8.305554, 12.038768], [7.304413, 6.134605, 10.681721], [1.468036, 8.765587, 9.540618], [0.012723, 6.597852, 8.190984], [0.011858, 9.231743, 7.060251], [1.470799, 7.044621, 5.678797]]}}, {"cell": "Σ11(113) tilt boundary with one Sc", "site": "in place of one Au, 0.0 Å from site 4, with like sites only 2.86 Å apart, 12 neighbours at 2.86–2.97 Å and the next at 4.03", "energy_from_the_grain_eV": -0.015, "k_mesh": [4, 4, 2], "energy_eV": -1252674.715127275, "stress_GPa": [[1.4736, 0.0333, -0.0398], [0.0333, 0.8245, -0.0847], [-0.0398, -0.0847, -0.0158]], "total_site_moment_bohr_magnetons": 0.0, "start_made_by": "relaxation in the learned potential PET-OMat", "start_angstrom": {"symbols": ["Au", "Au", "Au", "Au", "Au", "Au", "Au", "Au", "Au", "Au", "Au", "Au", "Sc", "Au", "Au", "Au", "Au", "Au", "Au", "Au", "Au", "Au", "Au", "Au", "Au", "Au", "Au", "Au", "Au", "Au", "Au", "Au", "Au", "Au", "Au", "Au", "Au", "Au", "Au", "Au", "Au", "Au", "Au", "Au", "Au", "Au", "Au", "Au", "Au", "Au", "Au", "Au", "Au", "Au", "Au", "Au", "Au", "Au", "Au", "Au", "Au", "Au", "Au", "Au", "Au", "Au", "Au", "Au", "Au", "Au", "Au", "Au", "Au", "Au", "Au", "Au", "Au", "Au", "Au", "Au", "Au", "Au", "Au", "Au", "Au", "Au", "Au", "Au", "Au", "Au", "Au", "Au", "Au", "Au", "Au", "Au"], "cell": [[8.748961, 0.0, 0.0], [0.0, 9.672341, 0.0], [-1.45816, 0.322411, 20.203903]], "positions": [[1.463369, 0.804849, 15.908855], [1.465004, 3.435666, 17.055674], [0.011224, 1.23977, 18.38351], [0.009005, 3.867385, 19.564236], [2.924001, 1.360272, 0.660247], [2.927866, 3.987342, 1.828806], [1.465085, 1.794928, 3.167814], [1.470787, 4.429513, 4.295698], [0.005671, 3.028988, 14.560101], [1.474686, 0.83163, 13.164977], [1.479848, 3.466632, 12.013719], [0.00902, 1.294588, 10.690034], [2.928322, 3.933988, 9.511982], [1.481553, 1.775041, 8.194448], [1.457529, 4.407026, 7.065347], [2.925216, 2.23167, 5.663061], [2.916952, 5.64474, 15.902166], [2.925564, 8.270215, 17.050569], [1.468056, 6.076792, 18.377625], [1.469726, 8.702726, 19.560832], [4.384697, 6.197464, 0.657779], [4.381909, 8.822866, 1.841537], [2.928108, 6.636054, 3.162284], [2.922422, 9.262386, 4.31479], [1.46748, 7.85613, 14.538471], [2.935248, 5.648861, 13.162714], [2.930751, 8.289694, 12.041411], [1.48044, 6.123267, 10.676164], [4.384454, 8.770515, 9.541371], [2.927611, 6.589182, 8.190449], [2.929809, 9.253952, 7.055933], [4.382553, 7.050657, 5.679948], [4.38374, 0.804297, 15.909342], [4.376988, 3.434804, 17.05221], [2.925037, 1.23906, 18.378907], [2.927104, 3.865617, 19.558889], [5.838341, 1.357973, 0.660964], [5.846021, 3.98452, 1.838507], [4.382799, 1.795072, 3.167608], [4.389078, 4.430235, 4.297783], [2.923787, 3.012125, 14.5424], [4.38749, 0.832621, 13.164887], [4.381806, 3.46712, 12.011621], [2.930951, 1.321642, 10.684391], [5.821211, 3.923769, 9.535348], [4.376597, 1.775505, 8.195707], [4.394029, 4.407571, 7.066229], [5.837728, 2.196128, 5.681798], [5.833842, 5.641502, 15.905484], [5.83905, 8.265818, 17.056501], [4.381158, 6.078093, 18.377934], [4.385224, 8.701835, 19.563839], [7.300339, 6.195997, 0.660018], [7.299043, 8.81901, 1.84545], [5.846066, 6.62858, 3.168735], [5.838927, 9.253722, 4.314765], [4.386295, 7.8572, 14.5385], [5.850424, 5.670281, 13.158393], [5.854086, 8.319322, 12.044484], [4.38135, 6.124238, 10.675403], [7.304831, 8.764754, 9.541306], [5.8524, 6.607316, 8.189861], [5.849936, 9.225789, 7.057169], [7.301701, 7.013532, 5.674329], [7.297566, 0.799281, 15.919054], [7.295626, 3.431849, 17.071114], [5.840032, 1.238337, 18.384577], [5.838037, 3.866493, 19.560937], [0.007243, 1.358564, 0.66185], [0.005614, 3.984775, 1.837549], [7.298448, 1.785995, 3.168744], [7.304029, 4.405428, 4.315961], [5.842968, 3.029341, 14.558301], [7.30568, 0.857685, 13.177834], [7.305332, 3.477892, 12.037387], [5.854197, 1.295031, 10.690469], [0.036644, 3.922655, 9.53504], [7.303676, 1.753477, 8.184207], [7.29984, 4.390741, 7.066033], [0.011892, 2.197052, 5.682007], [-0.000254, 5.641998, 15.905918], [0.011117, 8.266537, 17.056074], [7.298293, 6.07801, 18.377611], [7.300876, 8.702293, 19.564772], [1.467024, 6.198163, 0.656321], [1.46725, 8.823171, 1.842284], [0.010807, 6.62868, 3.168426], [0.006068, 9.253086, 4.315781], [7.301182, 7.863671, 14.545036], [0.01883, 5.669912, 13.159367], [0.00787, 8.318868, 12.043916], [7.306222, 6.135456, 10.689702], [1.477686, 8.769349, 9.541374], [0.004566, 6.60697, 8.189442], [0.008998, 9.225528, 7.05807], [1.471578, 7.049482, 5.679584]]}, "relaxed_by_dft_angstrom": {"symbols": ["Au", "Au", "Au", "Au", "Au", "Au", "Au", "Au", "Au", "Au", "Au", "Au", "Sc", "Au", "Au", "Au", "Au", "Au", "Au", "Au", "Au", "Au", "Au", "Au", "Au", "Au", "Au", "Au", "Au", "Au", "Au", "Au", "Au", "Au", "Au", "Au", "Au", "Au", "Au", "Au", "Au", "Au", "Au", "Au", "Au", "Au", "Au", "Au", "Au", "Au", "Au", "Au", "Au", "Au", "Au", "Au", "Au", "Au", "Au", "Au", "Au", "Au", "Au", "Au", "Au", "Au", "Au", "Au", "Au", "Au", "Au", "Au", "Au", "Au", "Au", "Au", "Au", "Au", "Au", "Au", "Au", "Au", "Au", "Au", "Au", "Au", "Au", "Au", "Au", "Au", "Au", "Au", "Au", "Au", "Au", "Au"], "cell": [[8.748961, 0.0, 0.0], [0.0, 9.672341, 0.0], [-1.45816, 0.322411, 20.203903]], "positions": [[1.463369, 0.804849, 15.908855], [1.465004, 3.435666, 17.055674], [0.011224, 1.23977, 18.38351], [0.009005, 3.867385, 19.564236], [2.924001, 1.360272, 0.660247], [2.927866, 3.987342, 1.828806], [1.465085, 1.794928, 3.167814], [1.470787, 4.429513, 4.295698], [0.005671, 3.028988, 14.560101], [1.474686, 0.83163, 13.164977], [1.479848, 3.466632, 12.013719], [0.00902, 1.294588, 10.690034], [2.928322, 3.933988, 9.511982], [1.481553, 1.775041, 8.194448], [1.457529, 4.407026, 7.065347], [2.925216, 2.23167, 5.663061], [2.916952, 5.64474, 15.902166], [2.925564, 8.270215, 17.050569], [1.468056, 6.076792, 18.377625], [1.469726, 8.702726, 19.560832], [4.384697, 6.197464, 0.657779], [4.381909, 8.822866, 1.841537], [2.928108, 6.636054, 3.162284], [2.922422, 9.262386, 4.31479], [1.46748, 7.85613, 14.538471], [2.935248, 5.648861, 13.162714], [2.930751, 8.289694, 12.041411], [1.48044, 6.123267, 10.676164], [4.384454, 8.770515, 9.541371], [2.927611, 6.589182, 8.190449], [2.929809, 9.253952, 7.055933], [4.382553, 7.050657, 5.679948], [4.38374, 0.804297, 15.909342], [4.376988, 3.434804, 17.05221], [2.925037, 1.23906, 18.378907], [2.927104, 3.865617, 19.558889], [5.838341, 1.357973, 0.660964], [5.846021, 3.98452, 1.838507], [4.382799, 1.795072, 3.167608], [4.389078, 4.430235, 4.297783], [2.923787, 3.012125, 14.5424], [4.38749, 0.832621, 13.164887], [4.381806, 3.46712, 12.011621], [2.930951, 1.321642, 10.684391], [5.821211, 3.923769, 9.535348], [4.376597, 1.775505, 8.195707], [4.394029, 4.407571, 7.066229], [5.837728, 2.196128, 5.681798], [5.833842, 5.641502, 15.905484], [5.83905, 8.265818, 17.056501], [4.381158, 6.078093, 18.377934], [4.385224, 8.701835, 19.563839], [7.300339, 6.195997, 0.660018], [7.299043, 8.81901, 1.84545], [5.846066, 6.62858, 3.168735], [5.838927, 9.253722, 4.314765], [4.386295, 7.8572, 14.5385], [5.850424, 5.670281, 13.158393], [5.854086, 8.319322, 12.044484], [4.38135, 6.124238, 10.675403], [7.304831, 8.764754, 9.541306], [5.8524, 6.607316, 8.189861], [5.849936, 9.225789, 7.057169], [7.301701, 7.013532, 5.674329], [7.297566, 0.799281, 15.919054], [7.295626, 3.431849, 17.071114], [5.840032, 1.238337, 18.384577], [5.838037, 3.866493, 19.560937], [0.007243, 1.358564, 0.66185], [0.005614, 3.984775, 1.837549], [7.298448, 1.785995, 3.168744], [7.304029, 4.405428, 4.315961], [5.842968, 3.029341, 14.558301], [7.30568, 0.857685, 13.177834], [7.305332, 3.477892, 12.037387], [5.854197, 1.295031, 10.690469], [0.036644, 3.922655, 9.53504], [7.303676, 1.753477, 8.184207], [7.29984, 4.390741, 7.066033], [0.011892, 2.197052, 5.682007], [-0.000254, 5.641998, 15.905918], [0.011117, 8.266537, 17.056074], [7.298293, 6.07801, 18.377611], [7.300876, 8.702293, 19.564772], [1.467024, 6.198163, 0.656321], [1.46725, 8.823171, 1.842284], [0.010807, 6.62868, 3.168426], [0.006068, 9.253086, 4.315781], [7.301182, 7.863671, 14.545036], [0.01883, 5.669912, 13.159367], [0.00787, 8.318868, 12.043916], [7.306222, 6.135456, 10.689702], [1.477686, 8.769349, 9.541374], [0.004566, 6.60697, 8.189442], [0.008998, 9.225528, 7.05807], [1.471578, 7.049482, 5.679584]]}}, {"cell": "Σ11(113) tilt boundary with one Sc", "site": "in place of one Au, 0.0 Å from site 1, with like sites only 2.75 Å apart, 11 neighbours at 2.72–2.94 Å and the next at 3.97", "energy_from_the_grain_eV": 0.071, "k_mesh": [4, 4, 2], "energy_eV": -1252674.6273357552, "stress_GPa": [[1.4943, 0.0296, -0.0465], [0.0296, 0.8533, -0.0748], [-0.0465, -0.0748, -0.1223]], "total_site_moment_bohr_magnetons": 0.0, "start_made_by": "relaxation in the learned potential PET-OMat", "start_angstrom": {"symbols": ["Au", "Au", "Au", "Au", "Au", "Au", "Au", "Au", "Au", "Au", "Au", "Au", "Au", "Au", "Au", "Au", "Au", "Au", "Au", "Au", "Au", "Au", "Au", "Au", "Au", "Au", "Au", "Au", "Au", "Au", "Au", "Au", "Au", "Au", "Au", "Au", "Au", "Au", "Au", "Au", "Au", "Au", "Au", "Au", "Au", "Au", "Sc", "Au", "Au", "Au", "Au", "Au", "Au", "Au", "Au", "Au", "Au", "Au", "Au", "Au", "Au", "Au", "Au", "Au", "Au", "Au", "Au", "Au", "Au", "Au", "Au", "Au", "Au", "Au", "Au", "Au", "Au", "Au", "Au", "Au", "Au", "Au", "Au", "Au", "Au", "Au", "Au", "Au", "Au", "Au", "Au", "Au", "Au", "Au", "Au", "Au"], "cell": [[8.748961, 0.0, 0.0], [0.0, 9.672341, 0.0], [-1.45816, 0.322411, 20.203903]], "positions": [[1.468419, 0.806794, 15.909739], [1.466961, 3.437243, 17.060268], [0.011497, 1.23908, 18.379272], [-0.000728, 3.86455, 19.552105], [2.92165, 1.352667, 0.656664], [2.917047, 3.974974, 1.819652], [1.461438, 1.794115, 3.164408], [1.479212, 4.422483, 4.31476], [0.011712, 3.02031, 14.565079], [1.474521, 0.827821, 13.165025], [1.472864, 3.468991, 12.058513], [0.015182, 1.320043, 10.704232], [2.938034, 3.927031, 9.514838], [1.463595, 1.755086, 8.196224], [1.491189, 4.393856, 7.062257], [2.937054, 2.23131, 5.690952], [2.917709, 5.645622, 15.902725], [2.92608, 8.269805, 17.052357], [1.465628, 6.077609, 18.376657], [1.469398, 8.699582, 19.562341], [4.38208, 6.192228, 0.655649], [4.381613, 8.819908, 1.844768], [2.922976, 6.626905, 3.153494], [2.920985, 9.262589, 4.312758], [1.469711, 7.860727, 14.541316], [2.937313, 5.669183, 13.15543], [2.931196, 8.300702, 12.027609], [1.473435, 6.133537, 10.683475], [4.389398, 8.748929, 9.53835], [2.932563, 6.587708, 8.174586], [2.934173, 9.242454, 7.065239], [4.382262, 7.024749, 5.672629], [4.381412, 0.807587, 15.908541], [4.379743, 3.436552, 17.052997], [2.925789, 1.238527, 18.381142], [2.925824, 3.864629, 19.558858], [5.84105, 1.352676, 0.657618], [5.849982, 3.975927, 1.821623], [4.38227, 1.795618, 3.15835], [4.385511, 4.428984, 4.309447], [2.926904, 3.025157, 14.545819], [4.390188, 0.824673, 13.163406], [4.390093, 3.457815, 12.03525], [2.934551, 1.297397, 10.691115], [5.837256, 3.926596, 9.515786], [4.387413, 1.786392, 8.188618], [4.385524, 4.412083, 7.040199], [5.834521, 2.23063, 5.690528], [5.833838, 5.646898, 15.904129], [5.840681, 8.269924, 17.054529], [4.38224, 6.077938, 18.37637], [4.384094, 8.699339, 19.56359], [7.29944, 6.196708, 0.658573], [7.300592, 8.8205, 1.846019], [5.84427, 6.627772, 3.153873], [5.842582, 9.264213, 4.311256], [4.386, 7.862375, 14.53838], [5.850909, 5.669698, 13.155674], [5.847806, 8.299998, 12.028193], [4.389368, 6.11772, 10.683293], [7.311083, 8.779197, 9.545951], [5.838261, 6.586842, 8.175253], [5.838523, 9.241669, 7.064179], [7.299044, 7.047816, 5.682847], [7.29607, 0.805237, 15.912465], [7.291843, 3.436257, 17.047669], [5.839565, 1.238097, 18.380623], [5.847895, 3.865747, 19.552547], [0.007115, 1.358094, 0.654735], [0.008425, 3.991454, 1.848138], [7.304967, 1.79469, 3.164885], [7.29212, 4.423113, 4.316695], [5.837657, 3.02575, 14.542837], [7.305264, 0.828046, 13.167591], [7.307573, 3.469254, 12.059194], [5.846699, 1.296495, 10.691475], [0.01306, 3.932174, 9.552176], [7.31227, 1.753689, 8.195873], [7.276153, 4.392122, 7.06394], [0.011973, 2.211283, 5.679484], [-0.000165, 5.646312, 15.906816], [0.0091, 8.272077, 17.054052], [7.29901, 6.08204, 18.381405], [7.301106, 8.703772, 19.56425], [1.466409, 6.196447, 0.658335], [1.464568, 8.820226, 1.846184], [0.008972, 6.627132, 3.175723], [0.006451, 9.259825, 4.322072], [7.300727, 7.861308, 14.541403], [0.01933, 5.672585, 13.162608], [0.01559, 8.305226, 12.033329], [7.306885, 6.134681, 10.68288], [1.466758, 8.779509, 9.546437], [0.011962, 6.594594, 8.196645], [0.012507, 9.231401, 7.067397], [1.465502, 7.048527, 5.681402]]}, "relaxed_by_dft_angstrom": {"symbols": ["Au", "Au", "Au", "Au", "Au", "Au", "Au", "Au", "Au", "Au", "Au", "Au", "Au", "Au", "Au", "Au", "Au", "Au", "Au", "Au", "Au", "Au", "Au", "Au", "Au", "Au", "Au", "Au", "Au", "Au", "Au", "Au", "Au", "Au", "Au", "Au", "Au", "Au", "Au", "Au", "Au", "Au", "Au", "Au", "Au", "Au", "Sc", "Au", "Au", "Au", "Au", "Au", "Au", "Au", "Au", "Au", "Au", "Au", "Au", "Au", "Au", "Au", "Au", "Au", "Au", "Au", "Au", "Au", "Au", "Au", "Au", "Au", "Au", "Au", "Au", "Au", "Au", "Au", "Au", "Au", "Au", "Au", "Au", "Au", "Au", "Au", "Au", "Au", "Au", "Au", "Au", "Au", "Au", "Au", "Au", "Au"], "cell": [[8.748961, 0.0, 0.0], [0.0, 9.672341, 0.0], [-1.45816, 0.322411, 20.203903]], "positions": [[1.469084, 0.801726, 15.908984], [1.467464, 3.434365, 17.060173], [0.008337, 1.237594, 18.378562], [-0.001428, 3.866895, 19.550534], [2.920805, 1.354563, 0.652577], [2.914725, 3.973018, 1.819655], [1.463909, 1.793546, 3.163025], [1.478281, 4.420678, 4.319766], [0.013696, 3.019518, 14.564478], [1.475055, 0.833299, 13.16311], [1.475061, 3.474173, 12.052351], [0.013356, 1.327751, 10.700821], [2.940791, 3.945592, 9.50514], [1.463831, 1.7541, 8.191303], [1.492239, 4.386808, 7.063282], [2.936062, 2.213424, 5.695774], [2.920025, 5.6418, 15.906664], [2.925192, 8.266116, 17.0556], [1.462094, 6.078699, 18.375972], [1.468589, 8.69967, 19.566616], [4.382776, 6.186689, 0.655216], [4.384452, 8.825298, 1.842437], [2.927469, 6.628198, 3.150434], [2.926596, 9.260992, 4.31026], [1.468944, 7.860818, 14.541669], [2.937399, 5.672628, 13.158836], [2.928337, 8.307845, 12.032466], [1.471535, 6.14379, 10.686023], [4.386087, 8.761006, 9.544463], [2.938705, 6.581348, 8.175179], [2.937493, 9.22628, 7.063973], [4.384879, 6.996073, 5.663693], [4.379207, 0.805054, 15.908126], [4.381308, 3.432844, 17.055047], [2.922853, 1.241443, 18.380108], [2.925482, 3.866397, 19.559908], [5.843237, 1.355252, 0.653143], [5.852428, 3.973614, 1.825449], [4.383356, 1.798892, 3.158161], [4.382407, 4.426294, 4.307054], [2.927775, 3.02998, 14.544676], [4.389977, 0.828093, 13.162551], [4.388977, 3.463761, 12.032223], [2.930408, 1.313108, 10.688524], [5.831864, 3.943847, 9.510319], [4.386692, 1.782651, 8.193742], [4.389941, 4.399652, 7.026548], [5.835581, 2.212356, 5.695511], [5.839185, 5.642766, 15.90869], [5.839126, 8.268777, 17.054504], [4.382524, 6.075768, 18.377531], [4.379266, 8.700558, 19.563789], [7.299121, 6.198131, 0.659007], [7.301225, 8.821703, 1.845298], [5.84171, 6.626555, 3.151202], [5.841986, 9.260228, 4.311237], [4.386623, 7.863958, 14.539508], [5.848074, 5.673982, 13.160531], [5.849334, 8.309309, 12.029508], [4.389676, 6.133742, 10.695685], [7.306786, 8.785533, 9.547075], [5.835411, 6.583037, 8.175544], [5.832941, 9.225981, 7.06344], [7.302913, 7.044174, 5.678992], [7.295363, 0.802616, 15.91099], [7.2947, 3.431687, 17.050159], [5.838373, 1.236213, 18.378128], [5.847246, 3.86636, 19.553827], [0.008025, 1.362276, 0.652944], [0.009325, 3.993378, 1.848939], [7.304465, 1.792966, 3.162638], [7.294244, 4.419519, 4.323339], [5.840787, 3.025522, 14.544003], [7.306913, 0.833812, 13.165556], [7.303251, 3.474718, 12.056449], [5.846358, 1.311022, 10.691067], [0.012418, 3.935914, 9.557083], [7.307202, 1.75317, 8.192028], [7.279531, 4.38583, 7.06708], [0.011278, 2.196109, 5.675439], [0.000995, 5.645528, 15.907891], [0.007727, 8.273328, 17.05745], [7.298884, 6.083274, 18.380982], [7.297754, 8.7035, 19.567244], [1.466308, 6.198684, 0.661067], [1.463975, 8.822076, 1.846121], [0.009039, 6.627451, 3.174445], [0.009791, 9.25967, 4.324744], [7.302902, 7.860732, 14.53991], [0.019792, 5.671044, 13.161956], [0.014877, 8.310185, 12.032329], [7.30554, 6.141449, 10.687371], [1.468767, 8.786503, 9.545239], [0.012339, 6.592094, 8.19682], [0.010826, 9.222487, 7.073123], [1.46806, 7.044753, 5.678015]]}}, {"cell": "clean Σ5(100) twist boundary", "k_mesh": [4, 4, 2], "energy_eV": -1316346.947718376, "stress_GPa": [[1.8846, -0.038, -0.0541], [-0.038, 1.7833, 0.018], [-0.0541, 0.018, 0.1908]], "total_site_moment_bohr_magnetons": 0.0, "start_made_by": "relaxation in the learned potential PET-OMat", "start_angstrom": {"symbols": ["Au", "Au", "Au", "Au", "Au", "Au", "Au", "Au", "Au", "Au", "Au", "Au", "Au", "Au", "Au", "Au", "Au", "Au", "Au", "Au", "Au", "Au", "Au", "Au", "Au", "Au", "Au", "Au", "Au", "Au", "Au", "Au", "Au", "Au", "Au", "Au", "Au", "Au", "Au", "Au", "Au", "Au", "Au", "Au", "Au", "Au", "Au", "Au", "Au", "Au", "Au", "Au", "Au", "Au", "Au", "Au", "Au", "Au", "Au", "Au", "Au", "Au", "Au", "Au", "Au", "Au", "Au", "Au", "Au", "Au", "Au", "Au", "Au", "Au", "Au", "Au", "Au", "Au", "Au", "Au", "Au", "Au", "Au", "Au", "Au", "Au", "Au", "Au", "Au", "Au", "Au", "Au", "Au", "Au", "Au", "Au", "Au", "Au", "Au", "Au"], "cell": [[8.748961, -2.91632, 0.0], [2.91632, 8.748961, 0.0], [1.749792, -0.583264, 21.268301]], "positions": [[10.52832, 2.248546, 17.20622], [4.685574, 2.324675, 16.860195], [4.673985, 5.31329, 17.206249], [7.675675, 2.337467, 17.205697], [10.43812, -0.601266, 17.205359], [11.928068, 3.802462, 19.191777], [6.127068, 3.735578, 19.197805], [9.05504, 0.870618, 19.289798], [3.24663, 0.924336, 19.188972], [3.276237, 3.7679, 19.193999], [0.018773, 0.001207, 0.010574], [10.527249, -0.582976, 21.277035], [10.520151, 2.338549, 21.267928], [2.93247, 2.913242, 0.02152], [2.925372, 5.834768, 0.012413], [1.524553, 1.449329, 2.097671], [10.176384, 1.483891, 2.09545], [10.205991, 4.327455, 2.100476], [4.397581, 4.381173, 1.99965], [7.325553, 1.516214, 2.091643], [2.9243, 3.003246, 4.083229], [3.014501, 5.853057, 4.08409], [5.776946, 2.914324, 4.083752], [8.778636, -0.061499, 4.0832], [8.767047, 2.927117, 4.429254], [2.695462, 1.97962, 14.71824], [10.855504, 3.252784, 14.71735], [4.333188, 4.31359, 14.71738], [6.668658, 2.67314, 14.717902], [9.053063, 0.868845, 15.063404], [4.685056, 2.32728, 12.633801], [4.145741, 6.396571, 12.731822], [9.364015, -1.114792, 12.734627], [8.74641, 2.862464, 12.725794], [11.046468, 1.177823, 12.729601], [9.642631, -3.206745, 10.644724], [9.058894, 0.871101, 10.633778], [2.635133, 2.047729, 10.646564], [10.817488, 3.204062, 10.642885], [4.393726, 4.380691, 10.655671], [8.767564, 2.924512, 8.655648], [2.406153, 4.073968, 8.559848], [4.706211, 2.389328, 8.563655], [4.088606, 6.366584, 8.554822], [9.30688, -1.14478, 8.557627], [10.757159, 3.272172, 6.571209], [4.399557, 4.382946, 6.226045], [6.783963, 2.578652, 6.571547], [9.119432, 0.938202, 6.572069], [2.597117, 1.999008, 6.572098], [4.695679, -0.667775, 17.20622], [10.518215, 5.240995, 16.860195], [7.590305, -0.519351, 17.206249], [1.843034, -0.578853, 17.205697], [7.521799, 5.231375, 17.205359], [6.095427, 0.886142, 19.191777], [9.043388, -2.097063, 19.197805], [6.138719, 6.703259, 19.289798], [9.079271, 3.840657, 19.188972], [9.108878, 6.684221, 19.193999], [5.851414, 2.917528, 0.010574], [7.610928, 5.249665, 21.277035], [4.68751, -0.577771, 21.267928], [8.765111, 5.829563, 0.02152], [5.841692, 0.002127, 0.012413], [7.357194, 4.36565, 2.097671], [4.343743, -1.432429, 2.09545], [4.37335, 1.411135, 2.100476], [7.313901, -1.451468, 1.99965], [4.409232, 7.348855, 2.091643], [8.756941, 5.919566, 4.083229], [5.930821, 0.020416, 4.08409], [11.609587, 5.830644, 4.083752], [5.862316, 5.771142, 4.0832], [2.934406, 0.010796, 4.429254], [8.528103, 4.89594, 14.71824], [5.022863, 0.336463, 14.71735], [7.249509, -1.519051, 14.71738], [9.584978, -3.159501, 14.717902], [6.136743, 6.701486, 15.063404], [10.517697, 5.2436, 12.633801], [7.062061, 0.56393, 12.731822], [6.447695, 4.717849, 12.734627], [2.913769, -0.053857, 12.725794], [5.213827, -1.738497, 12.729601], [6.72631, 2.625896, 10.644724], [6.142574, 6.703742, 10.633778], [8.467774, 4.96405, 10.646564], [4.984847, 0.287742, 10.642885], [7.310047, -1.45195, 10.655671], [2.934923, 0.008191, 8.655648], [5.322473, -1.758673, 8.559848], [10.538852, 5.305648, 8.563655], [7.004926, 0.533943, 8.554822], [6.39056, 4.687861, 8.557627], [4.924518, 0.355851, 6.571209], [7.315878, -1.449695, 6.226045], [3.867642, 8.411293, 6.571547], [6.203112, 6.770843, 6.572069], [8.429758, 4.915328, 6.572098]]}, "relaxed_by_dft_angstrom": {"symbols": ["Au", "Au", "Au", "Au", "Au", "Au", "Au", "Au", "Au", "Au", "Au", "Au", "Au", "Au", "Au", "Au", "Au", "Au", "Au", "Au", "Au", "Au", "Au", "Au", "Au", "Au", "Au", "Au", "Au", "Au", "Au", "Au", "Au", "Au", "Au", "Au", "Au", "Au", "Au", "Au", "Au", "Au", "Au", "Au", "Au", "Au", "Au", "Au", "Au", "Au", "Au", "Au", "Au", "Au", "Au", "Au", "Au", "Au", "Au", "Au", "Au", "Au", "Au", "Au", "Au", "Au", "Au", "Au", "Au", "Au", "Au", "Au", "Au", "Au", "Au", "Au", "Au", "Au", "Au", "Au", "Au", "Au", "Au", "Au", "Au", "Au", "Au", "Au", "Au", "Au", "Au", "Au", "Au", "Au", "Au", "Au", "Au", "Au", "Au", "Au"], "cell": [[8.748961, -2.91632, 0.0], [2.91632, 8.748961, 0.0], [1.749792, -0.583264, 21.268301]], "positions": [[10.526207, 2.264002, 17.208182], [4.684093, 2.327112, 16.847706], [4.674184, 5.304876, 17.207951], [7.659124, 2.337966, 17.210229], [10.451172, -0.59909, 17.207412], [11.932421, 3.810074, 19.191038], [6.125629, 3.748337, 19.205041], [9.05925, 0.8701, 19.289341], [3.245659, 0.915497, 19.188831], [3.271506, 3.769402, 19.191925], [0.018774, 0.001207, 0.010574], [10.532606, -0.584734, 21.27878], [10.524332, 2.340078, 21.271041], [2.928289, 2.911713, 0.018408], [2.920015, 5.836526, 0.010669], [1.5202, 1.441717, 2.098411], [10.181115, 1.48239, 2.097524], [10.206961, 4.336295, 2.100617], [4.393371, 4.381691, 2.000107], [7.326992, 1.503454, 2.084407], [2.926414, 2.98779, 4.081267], [3.001449, 5.850881, 4.082037], [5.793497, 2.913825, 4.07922], [8.778437, -0.053084, 4.081498], [8.768527, 2.92468, 4.441743], [2.686326, 1.989192, 14.716188], [10.850295, 3.246172, 14.715649], [4.344153, 4.324686, 14.715418], [6.682198, 2.663608, 14.71337], [9.05571, 0.869907, 15.075893], [4.681378, 2.329391, 12.634258], [4.146825, 6.405272, 12.732562], [9.359488, -1.122446, 12.734768], [8.755216, 2.871808, 12.718558], [11.051153, 1.176186, 12.731675], [9.642631, -3.206745, 10.644724], [9.061322, 0.867369, 10.63689], [2.629792, 2.049537, 10.64482], [10.822828, 3.202255, 10.644629], [4.391299, 4.384423, 10.652558], [8.771243, 2.922401, 8.655191], [2.401467, 4.075605, 8.557774], [4.697404, 2.379983, 8.570891], [4.093133, 6.374237, 8.554681], [9.305796, -1.153481, 8.556887], [10.766295, 3.262599, 6.573261], [4.396911, 4.381885, 6.213555], [6.770423, 2.588183, 6.576078], [9.108468, 0.927105, 6.574031], [2.602325, 2.005619, 6.5738], [4.693566, -0.652319, 17.208182], [10.516734, 5.243432, 16.847706], [7.590505, -0.527765, 17.207951], [1.826484, -0.578354, 17.210229], [7.534852, 5.233551, 17.207412], [6.09978, 0.893754, 19.191038], [9.041949, -2.084303, 19.205041], [6.142929, 6.702741, 19.289341], [9.0783, 3.831817, 19.188831], [9.104147, 6.685722, 19.191925], [5.851414, 2.917528, 0.010574], [7.616285, 5.247906, 21.27878], [4.691691, -0.576242, 21.271041], [8.760929, 5.828033, 0.018408], [5.836336, 0.003885, 0.010669], [7.352841, 4.358038, 2.098411], [4.348474, -1.433931, 2.097524], [4.374321, 1.419974, 2.100617], [7.309692, -1.450949, 2.000107], [4.410671, 7.336095, 2.084407], [8.759055, 5.90411, 4.081267], [5.917769, 0.018241, 4.082037], [11.626137, 5.830146, 4.07922], [5.862116, 5.779556, 4.081498], [2.935887, 0.008359, 4.441743], [8.518966, 4.905513, 14.716188], [5.017655, 0.329852, 14.715649], [7.260473, -1.507954, 14.715418], [9.598518, -3.169032, 14.71337], [6.139389, 6.702547, 15.075893], [10.514018, 5.245711, 12.634258], [7.063145, 0.572632, 12.732562], [6.443167, 4.710195, 12.734768], [2.922576, -0.044512, 12.718558], [5.218513, -1.740134, 12.731675], [6.72631, 2.625896, 10.644724], [6.145001, 6.700009, 10.63689], [8.462433, 4.965857, 10.64482], [4.990188, 0.285934, 10.644629], [7.307619, -1.448218, 10.652558], [2.938603, 0.00608, 8.655191], [5.317788, -1.757035, 8.557774], [10.530045, 5.296304, 8.570891], [7.009453, 0.541597, 8.554681], [6.389475, 4.67916, 8.556887], [4.933654, 0.346279, 6.573261], [7.313232, -1.450756, 6.213555], [3.854103, 8.420824, 6.576078], [6.192147, 6.759746, 6.574031], [8.434966, 4.92194, 6.5738]]}}, {"cell": "Σ5(100) twist boundary with one Sc", "site": "in place of one Au, 0.1 Å from site 3, 12 neighbours at 2.84–3.06 Å and the next at 4.05", "energy_from_the_grain_eV": -0.176, "k_mesh": [4, 4, 2], "energy_eV": -1305326.7191371757, "stress_GPa": [[1.7033, 0.02, -0.0112], [0.02, 1.6467, -0.0972], [-0.0112, -0.0972, 0.1337]], "total_site_moment_bohr_magnetons": 0.0, "start_made_by": "relaxation in the learned potential PET-OMat", "start_angstrom": {"symbols": ["Au", "Au", "Au", "Au", "Au", "Au", "Au", "Au", "Au", "Au", "Au", "Au", "Au", "Au", "Au", "Au", "Au", "Au", "Au", "Au", "Au", "Au", "Au", "Au", "Au", "Au", "Au", "Au", "Au", "Au", "Au", "Au", "Au", "Au", "Au", "Au", "Au", "Au", "Au", "Au", "Au", "Au", "Au", "Au", "Au", "Au", "Au", "Au", "Au", "Au", "Au", "Au", "Au", "Au", "Au", "Au", "Au", "Au", "Au", "Au", "Au", "Au", "Au", "Au", "Au", "Au", "Au", "Au", "Au", "Sc", "Au", "Au", "Au", "Au", "Au", "Au", "Au", "Au", "Au", "Au", "Au", "Au", "Au", "Au", "Au", "Au", "Au", "Au", "Au", "Au", "Au", "Au", "Au", "Au", "Au", "Au", "Au", "Au", "Au", "Au"], "cell": [[8.748961, -2.91632, 0.0], [2.91632, 8.748961, 0.0], [1.749792, -0.583264, 21.268301]], "positions": [[10.566152, 2.22578, 17.192339], [4.688217, 2.322277, 16.85062], [4.70334, 5.274396, 17.230909], [7.68784, 2.330595, 17.201154], [10.443386, -0.641514, 17.203881], [11.948377, 3.771926, 19.205972], [6.149694, 3.712997, 19.21319], [9.074562, 0.849762, 19.287141], [3.255334, 0.881662, 19.191084], [3.280888, 3.727678, 19.186209], [0.049899, -0.049937, 0.037926], [10.551108, -0.619702, 21.272867], [10.533521, 2.306837, 21.275802], [2.94075, 2.866025, 0.017222], [2.949214, 5.800377, 0.028888], [1.540484, 1.363567, 2.098869], [10.170562, 1.437597, 2.098425], [10.235435, 4.293334, 2.094401], [4.393625, 4.338567, 2.015821], [7.339117, 1.453352, 2.098528], [2.93528, 2.913522, 4.060155], [2.98329, 5.767969, 4.079974], [5.777538, 2.841011, 4.091103], [8.805443, -0.105532, 4.112676], [8.739334, 2.926149, 4.446874], [2.692278, 2.028444, 14.712569], [10.836323, 3.284342, 14.723096], [4.333839, 4.36159, 14.72012], [6.675664, 2.699156, 14.723846], [9.057348, 0.880872, 15.076668], [4.679594, 2.366684, 12.639784], [4.137925, 6.451142, 12.743978], [9.355756, -1.083098, 12.740117], [8.745422, 2.911314, 12.719508], [11.045011, 1.221969, 12.7366], [9.634102, -3.151079, 10.651061], [9.055065, 0.917019, 10.644232], [2.622668, 2.104099, 10.64751], [10.812236, 3.255079, 10.649852], [4.376995, 4.434443, 10.660337], [8.763882, 2.973579, 8.657753], [2.388995, 4.147177, 8.552554], [4.67955, 2.431779, 8.579389], [4.072065, 6.435399, 8.560131], [9.292388, -1.082999, 8.57275], [10.750843, 3.347579, 6.560113], [4.375001, 4.394052, 6.221448], [6.755088, 2.661071, 6.599115], [9.090078, 0.99025, 6.567889], [2.579135, 2.06176, 6.587521], [4.700122, -0.667239, 17.208605], [10.51803, 5.244693, 16.850088], [7.591027, -0.528506, 17.207865], [1.823419, -0.615458, 17.221745], [7.553361, 5.216149, 17.219058], [6.114496, 0.872686, 19.184764], [9.048678, -2.11194, 19.201659], [6.162017, 6.676418, 19.294778], [9.110721, 3.796788, 19.177582], [9.119486, 6.660104, 19.193176], [5.859097, 2.871865, 0.01685], [7.630133, 5.202717, 21.292073], [4.703587, -0.637479, 21.290492], [8.782199, 5.790169, 0.022295], [5.860892, -0.044282, 0.006306], [7.346665, 4.299271, 2.11127], [4.359449, -1.505136, 2.105485], [4.400599, 1.342382, 2.09224], [7.353607, -1.477798, 2.008704], [4.43334, 7.243614, 2.114118], [8.807242, 5.851799, 4.067899], [5.928512, -0.049159, 4.093606], [11.660963, 5.745134, 4.068464], [5.877104, 5.739625, 4.102843], [2.90739, -0.042961, 4.410976], [8.509818, 4.941543, 14.71118], [5.013965, 0.353591, 14.724966], [7.256253, -1.482975, 14.711661], [9.60315, -3.129032, 14.728526], [6.137141, 6.714293, 15.084621], [10.510604, 5.284173, 12.638069], [7.057513, 0.614819, 12.739763], [6.432184, 4.750343, 12.739209], [2.91811, -0.004254, 12.72294], [5.211847, -1.699284, 12.731162], [6.717325, 2.680969, 10.648731], [6.129458, 6.751508, 10.645337], [8.450454, 5.018505, 10.644036], [4.981761, 0.3364, 10.649112], [7.294764, -1.397945, 10.657566], [2.930464, 0.059451, 8.658568], [5.295069, -1.686996, 8.556488], [10.507239, 5.35651, 8.581832], [6.996144, 0.603671, 8.562927], [6.36856, 4.743826, 8.570987], [4.918081, 0.417776, 6.557401], [7.291753, -1.416732, 6.243001], [3.830952, 8.505993, 6.602808], [6.156185, 6.814145, 6.57699], [8.399727, 4.987709, 6.58757]]}, "relaxed_by_dft_angstrom": {"symbols": ["Au", "Au", "Au", "Au", "Au", "Au", "Au", "Au", "Au", "Au", "Au", "Au", "Au", "Au", "Au", "Au", "Au", "Au", "Au", "Au", "Au", "Au", "Au", "Au", "Au", "Au", "Au", "Au", "Au", "Au", "Au", "Au", "Au", "Au", "Au", "Au", "Au", "Au", "Au", "Au", "Au", "Au", "Au", "Au", "Au", "Au", "Au", "Au", "Au", "Au", "Au", "Au", "Au", "Au", "Au", "Au", "Au", "Au", "Au", "Au", "Au", "Au", "Au", "Au", "Au", "Au", "Au", "Au", "Au", "Sc", "Au", "Au", "Au", "Au", "Au", "Au", "Au", "Au", "Au", "Au", "Au", "Au", "Au", "Au", "Au", "Au", "Au", "Au", "Au", "Au", "Au", "Au", "Au", "Au", "Au", "Au", "Au", "Au", "Au", "Au"], "cell": [[8.748961, -2.91632, 0.0], [2.91632, 8.748961, 0.0], [1.749792, -0.583264, 21.268301]], "positions": [[10.566152, 2.22578, 17.192339], [4.688217, 2.322277, 16.85062], [4.70334, 5.274396, 17.230909], [7.68784, 2.330595, 17.201154], [10.443386, -0.641514, 17.203881], [11.948377, 3.771926, 19.205972], [6.149694, 3.712997, 19.21319], [9.074562, 0.849762, 19.287141], [3.255334, 0.881662, 19.191084], [3.280888, 3.727678, 19.186209], [0.049899, -0.049937, 0.037926], [10.551108, -0.619702, 21.272867], [10.533521, 2.306837, 21.275802], [2.94075, 2.866025, 0.017222], [2.949214, 5.800377, 0.028888], [1.540484, 1.363567, 2.098869], [10.170562, 1.437597, 2.098425], [10.235435, 4.293334, 2.094401], [4.393625, 4.338567, 2.015821], [7.339117, 1.453352, 2.098528], [2.93528, 2.913522, 4.060155], [2.98329, 5.767969, 4.079974], [5.777538, 2.841011, 4.091103], [8.805443, -0.105532, 4.112676], [8.739334, 2.926149, 4.446874], [2.692278, 2.028444, 14.712569], [10.836323, 3.284342, 14.723096], [4.333839, 4.36159, 14.72012], [6.675664, 2.699156, 14.723846], [9.057348, 0.880872, 15.076668], [4.679594, 2.366684, 12.639784], [4.137925, 6.451142, 12.743978], [9.355756, -1.083098, 12.740117], [8.745422, 2.911314, 12.719508], [11.045011, 1.221969, 12.7366], [9.634102, -3.151079, 10.651061], [9.055065, 0.917019, 10.644232], [2.622668, 2.104099, 10.64751], [10.812236, 3.255079, 10.649852], [4.376995, 4.434443, 10.660337], [8.763882, 2.973579, 8.657753], [2.388995, 4.147177, 8.552554], [4.67955, 2.431779, 8.579389], [4.072065, 6.435399, 8.560131], [9.292388, -1.082999, 8.57275], [10.750843, 3.347579, 6.560113], [4.375001, 4.394052, 6.221448], [6.755088, 2.661071, 6.599115], [9.090078, 0.99025, 6.567889], [2.579135, 2.06176, 6.587521], [4.700122, -0.667239, 17.208605], [10.51803, 5.244693, 16.850088], [7.591027, -0.528506, 17.207865], [1.823419, -0.615458, 17.221745], [7.553361, 5.216149, 17.219058], [6.114496, 0.872686, 19.184764], [9.048678, -2.11194, 19.201659], [6.162017, 6.676418, 19.294778], [9.110721, 3.796788, 19.177582], [9.119486, 6.660104, 19.193176], [5.859097, 2.871865, 0.01685], [7.630133, 5.202717, 21.292073], [4.703587, -0.637479, 21.290492], [8.782199, 5.790169, 0.022295], [5.860892, -0.044282, 0.006306], [7.346665, 4.299271, 2.11127], [4.359449, -1.505136, 2.105485], [4.400599, 1.342382, 2.09224], [7.353607, -1.477798, 2.008704], [4.43334, 7.243614, 2.114118], [8.807242, 5.851799, 4.067899], [5.928512, -0.049159, 4.093606], [11.660963, 5.745134, 4.068464], [5.877104, 5.739625, 4.102843], [2.90739, -0.042961, 4.410976], [8.509818, 4.941543, 14.71118], [5.013965, 0.353591, 14.724966], [7.256253, -1.482975, 14.711661], [9.60315, -3.129032, 14.728526], [6.137141, 6.714293, 15.084621], [10.510604, 5.284173, 12.638069], [7.057513, 0.614819, 12.739763], [6.432184, 4.750343, 12.739209], [2.91811, -0.004254, 12.72294], [5.211847, -1.699284, 12.731162], [6.717325, 2.680969, 10.648731], [6.129458, 6.751508, 10.645337], [8.450454, 5.018505, 10.644036], [4.981761, 0.3364, 10.649112], [7.294764, -1.397945, 10.657566], [2.930464, 0.059451, 8.658568], [5.295069, -1.686996, 8.556488], [10.507239, 5.35651, 8.581832], [6.996144, 0.603671, 8.562927], [6.36856, 4.743826, 8.570987], [4.918081, 0.417776, 6.557401], [7.291753, -1.416732, 6.243001], [3.830952, 8.505993, 6.602808], [6.156185, 6.814145, 6.57699], [8.399727, 4.987709, 6.58757]]}}, {"cell": "Σ5(100) twist boundary with one Sc", "site": "in place of one Au, 0.1 Å from site 2, 12 neighbours at 2.97–3.04 Å and the next at 4.06", "energy_from_the_grain_eV": -0.065, "k_mesh": [4, 4, 2], "energy_eV": -1305326.6071769008, "stress_GPa": [[1.6645, -0.0233, -0.0676], [-0.0233, 1.6111, 0.0152], [-0.0676, 0.0152, 0.0413]], "total_site_moment_bohr_magnetons": 0.0, "start_made_by": "relaxation in the learned potential PET-OMat", "start_angstrom": {"symbols": ["Au", "Au", "Au", "Au", "Au", "Au", "Au", "Au", "Au", "Au", "Au", "Au", "Au", "Au", "Au", "Au", "Au", "Au", "Au", "Au", "Au", "Au", "Au", "Au", "Sc", "Au", "Au", "Au", "Au", "Au", "Au", "Au", "Au", "Au", "Au", "Au", "Au", "Au", "Au", "Au", "Au", "Au", "Au", "Au", "Au", "Au", "Au", "Au", "Au", "Au", "Au", "Au", "Au", "Au", "Au", "Au", "Au", "Au", "Au", "Au", "Au", "Au", "Au", "Au", "Au", "Au", "Au", "Au", "Au", "Au", "Au", "Au", "Au", "Au", "Au", "Au", "Au", "Au", "Au", "Au", "Au", "Au", "Au", "Au", "Au", "Au", "Au", "Au", "Au", "Au", "Au", "Au", "Au", "Au", "Au", "Au", "Au", "Au", "Au", "Au"], "cell": [[8.748961, -2.91632, 0.0], [2.91632, 8.748961, 0.0], [1.749792, -0.583264, 21.268301]], "positions": [[10.535339, 2.26907, 17.215792], [4.683711, 2.333113, 16.853355], [4.67876, 5.309843, 17.216663], [7.667113, 2.340554, 17.210905], [10.457626, -0.589968, 17.218387], [11.94265, 3.815556, 19.19997], [6.131793, 3.748321, 19.205113], [9.060559, 0.875255, 19.295216], [3.256533, 0.91776, 19.183929], [3.277697, 3.772315, 19.202961], [0.033739, 0.003271, 0.009784], [10.535109, -0.586203, 21.278338], [10.531972, 2.343939, 21.263993], [2.934107, 2.905731, 0.015886], [2.936108, 5.834984, 0.01004], [1.50905, 1.424472, 2.10178], [10.175992, 1.475658, 2.101494], [10.224284, 4.325815, 2.103491], [4.400745, 4.384376, 2.003523], [7.327284, 1.519502, 2.093268], [2.881545, 2.964674, 4.096234], [3.018125, 5.807815, 4.08466], [5.789669, 2.962221, 4.078614], [8.742916, -0.063913, 4.083798], [8.776035, 2.924785, 4.359964], [2.676937, 1.991768, 14.724108], [10.835208, 3.249276, 14.718567], [4.332838, 4.329703, 14.728004], [6.67968, 2.672634, 14.718668], [9.053494, 0.875122, 15.080632], [4.677973, 2.343073, 12.647921], [4.13991, 6.405144, 12.746051], [9.346513, -1.114063, 12.750101], [8.747028, 2.880087, 12.709841], [11.042045, 1.183938, 12.737533], [9.637226, -3.210466, 10.66825], [9.056995, 0.876169, 10.634275], [2.617155, 2.055573, 10.671926], [10.814053, 3.207945, 10.638819], [4.384573, 4.389288, 10.662022], [8.768013, 2.924762, 8.635959], [2.399502, 4.087584, 8.558169], [4.690001, 2.378049, 8.596425], [4.090651, 6.383236, 8.582328], [9.308659, -1.15216, 8.58541], [10.753258, 3.287259, 6.54524], [4.395449, 4.382112, 6.225436], [6.776221, 2.564367, 6.54928], [9.126901, 0.939705, 6.548112], [2.620771, 2.01043, 6.605289], [4.701091, -0.657124, 17.205886], [10.514058, 5.243666, 16.852732], [7.602871, -0.526987, 17.209222], [1.82952, -0.570898, 17.208874], [7.536034, 5.230457, 17.207358], [6.106367, 0.893262, 19.183943], [9.050413, -2.08121, 19.207633], [6.149611, 6.70981, 19.285997], [9.08471, 3.836583, 19.193556], [9.111749, 6.686585, 19.186468], [5.854132, 2.925875, 0.010749], [7.627483, 5.258232, 21.274938], [4.701562, -0.574651, 21.269556], [8.772375, 5.838393, 0.018614], [5.83713, 0.012165, 0.009282], [7.374385, 4.36994, 2.101931], [4.37601, -1.411428, 2.105411], [4.363048, 1.441343, 2.106563], [7.316754, -1.446283, 2.005015], [4.439477, 7.31778, 2.09001], [8.812179, 5.915042, 4.081953], [5.901992, 0.074203, 4.101765], [11.656727, 5.77809, 4.092717], [5.922784, 5.802608, 4.098673], [2.938922, 0.008456, 4.465632], [8.510805, 4.910123, 14.713929], [5.012257, 0.342722, 14.722135], [7.246388, -1.502337, 14.722425], [9.583264, -3.16608, 14.719908], [6.133586, 6.708254, 15.080343], [10.503584, 5.24793, 12.636966], [7.058699, 0.582929, 12.737224], [6.43726, 4.714089, 12.736597], [2.915835, -0.041694, 12.734658], [5.216134, -1.734442, 12.740366], [6.723806, 2.631058, 10.638231], [6.148821, 6.703168, 10.657435], [8.457776, 4.96721, 10.636108], [4.98849, 0.299352, 10.668094], [7.30472, -1.443448, 10.66224], [2.936651, 0.011086, 8.68749], [5.310375, -1.751158, 8.581946], [10.516513, 5.301849, 8.568157], [7.015158, 0.54229, 8.555385], [6.3837, 4.673224, 8.556969], [4.931334, 0.323413, 6.604833], [7.312218, -1.450379, 6.224707], [3.848296, 8.447832, 6.609952], [6.160839, 6.759946, 6.608474], [8.402907, 4.911466, 6.543774]]}, "relaxed_by_dft_angstrom": {"symbols": ["Au", "Au", "Au", "Au", "Au", "Au", "Au", "Au", "Au", "Au", "Au", "Au", "Au", "Au", "Au", "Au", "Au", "Au", "Au", "Au", "Au", "Au", "Au", "Au", "Sc", "Au", "Au", "Au", "Au", "Au", "Au", "Au", "Au", "Au", "Au", "Au", "Au", "Au", "Au", "Au", "Au", "Au", "Au", "Au", "Au", "Au", "Au", "Au", "Au", "Au", "Au", "Au", "Au", "Au", "Au", "Au", "Au", "Au", "Au", "Au", "Au", "Au", "Au", "Au", "Au", "Au", "Au", "Au", "Au", "Au", "Au", "Au", "Au", "Au", "Au", "Au", "Au", "Au", "Au", "Au", "Au", "Au", "Au", "Au", "Au", "Au", "Au", "Au", "Au", "Au", "Au", "Au", "Au", "Au", "Au", "Au", "Au", "Au", "Au", "Au"], "cell": [[8.748961, -2.91632, 0.0], [2.91632, 8.748961, 0.0], [1.749792, -0.583264, 21.268301]], "positions": [[10.535339, 2.26907, 17.215792], [4.683711, 2.333113, 16.853355], [4.67876, 5.309843, 17.216663], [7.667113, 2.340554, 17.210905], [10.457626, -0.589968, 17.218387], [11.94265, 3.815556, 19.19997], [6.131793, 3.748321, 19.205113], [9.060559, 0.875255, 19.295216], [3.256533, 0.91776, 19.183929], [3.277697, 3.772315, 19.202961], [0.033739, 0.003271, 0.009784], [10.535109, -0.586203, 21.278338], [10.531972, 2.343939, 21.263993], [2.934107, 2.905731, 0.015886], [2.936108, 5.834984, 0.01004], [1.50905, 1.424472, 2.10178], [10.175992, 1.475658, 2.101494], [10.224284, 4.325815, 2.103491], [4.400745, 4.384376, 2.003523], [7.327284, 1.519502, 2.093268], [2.881545, 2.964674, 4.096234], [3.018125, 5.807815, 4.08466], [5.789669, 2.962221, 4.078614], [8.742916, -0.063913, 4.083798], [8.776035, 2.924785, 4.359964], [2.676937, 1.991768, 14.724108], [10.835208, 3.249276, 14.718567], [4.332838, 4.329703, 14.728004], [6.67968, 2.672634, 14.718668], [9.053494, 0.875122, 15.080632], [4.677973, 2.343073, 12.647921], [4.13991, 6.405144, 12.746051], [9.346513, -1.114063, 12.750101], [8.747028, 2.880087, 12.709841], [11.042045, 1.183938, 12.737533], [9.637226, -3.210466, 10.66825], [9.056995, 0.876169, 10.634275], [2.617155, 2.055573, 10.671926], [10.814053, 3.207945, 10.638819], [4.384573, 4.389288, 10.662022], [8.768013, 2.924762, 8.635959], [2.399502, 4.087584, 8.558169], [4.690001, 2.378049, 8.596425], [4.090651, 6.383236, 8.582328], [9.308659, -1.15216, 8.58541], [10.753258, 3.287259, 6.54524], [4.395449, 4.382112, 6.225436], [6.776221, 2.564367, 6.54928], [9.126901, 0.939705, 6.548112], [2.620771, 2.01043, 6.605289], [4.701091, -0.657124, 17.205886], [10.514058, 5.243666, 16.852732], [7.602871, -0.526987, 17.209222], [1.82952, -0.570898, 17.208874], [7.536034, 5.230457, 17.207358], [6.106367, 0.893262, 19.183943], [9.050413, -2.08121, 19.207633], [6.149611, 6.70981, 19.285997], [9.08471, 3.836583, 19.193556], [9.111749, 6.686585, 19.186468], [5.854132, 2.925875, 0.010749], [7.627483, 5.258232, 21.274938], [4.701562, -0.574651, 21.269556], [8.772375, 5.838393, 0.018614], [5.83713, 0.012165, 0.009282], [7.374385, 4.36994, 2.101931], [4.37601, -1.411428, 2.105411], [4.363048, 1.441343, 2.106563], [7.316754, -1.446283, 2.005015], [4.439477, 7.31778, 2.09001], [8.812179, 5.915042, 4.081953], [5.901992, 0.074203, 4.101765], [11.656727, 5.77809, 4.092717], [5.922784, 5.802608, 4.098673], [2.938922, 0.008456, 4.465632], [8.510805, 4.910123, 14.713929], [5.012257, 0.342722, 14.722135], [7.246388, -1.502337, 14.722425], [9.583264, -3.16608, 14.719908], [6.133586, 6.708254, 15.080343], [10.503584, 5.24793, 12.636966], [7.058699, 0.582929, 12.737224], [6.43726, 4.714089, 12.736597], [2.915835, -0.041694, 12.734658], [5.216134, -1.734442, 12.740366], [6.723806, 2.631058, 10.638231], [6.148821, 6.703168, 10.657435], [8.457776, 4.96721, 10.636108], [4.98849, 0.299352, 10.668094], [7.30472, -1.443448, 10.66224], [2.936651, 0.011086, 8.68749], [5.310375, -1.751158, 8.581946], [10.516513, 5.301849, 8.568157], [7.015158, 0.54229, 8.555385], [6.3837, 4.673224, 8.556969], [4.931334, 0.323413, 6.604833], [7.312218, -1.450379, 6.224707], [3.848296, 8.447832, 6.609952], [6.160839, 6.759946, 6.608474], [8.402907, 4.911466, 6.543774]]}}, {"cell": "Σ5(100) twist boundary with one Sc", "site": "in place of one Au, 0.1 Å from site 5, 12 neighbours at 2.87–2.95 Å and the next at 4.09", "energy_from_the_grain_eV": -0.01, "k_mesh": [4, 4, 2], "energy_eV": -1305326.5521044983, "stress_GPa": [[1.6922, -0.0244, -0.0724], [-0.0244, 1.5976, -0.0103], [-0.0724, -0.0103, 0.0043]], "total_site_moment_bohr_magnetons": 0.0, "start_made_by": "relaxation in the learned potential PET-OMat", "start_angstrom": {"symbols": ["Au", "Au", "Au", "Au", "Au", "Au", "Au", "Au", "Au", "Au", "Au", "Au", "Au", "Au", "Au", "Au", "Au", "Au", "Au", "Au", "Au", "Au", "Au", "Au", "Au", "Au", "Au", "Au", "Au", "Au", "Au", "Au", "Au", "Au", "Au", "Au", "Au", "Au", "Au", "Au", "Au", "Au", "Au", "Au", "Au", "Au", "Au", "Au", "Au", "Au", "Au", "Au", "Au", "Au", "Au", "Au", "Au", "Au", "Au", "Au", "Au", "Au", "Au", "Au", "Au", "Au", "Au", "Au", "Au", "Au", "Au", "Au", "Au", "Au", "Au", "Au", "Au", "Au", "Au", "Au", "Sc", "Au", "Au", "Au", "Au", "Au", "Au", "Au", "Au", "Au", "Au", "Au", "Au", "Au", "Au", "Au", "Au", "Au", "Au", "Au"], "cell": [[8.748961, -2.91632, 0.0], [2.91632, 8.748961, 0.0], [1.749792, -0.583264, 21.268301]], "positions": [[10.511941, 2.253175, 17.233664], [4.681208, 2.32702, 16.832389], [4.668011, 5.281313, 17.218542], [7.646502, 2.346404, 17.215979], [10.472432, -0.621988, 17.217007], [11.93256, 3.793421, 19.200287], [6.128209, 3.741594, 19.21677], [9.066237, 0.864786, 19.308389], [3.258916, 0.903581, 19.196383], [3.277479, 3.755243, 19.201655], [0.023512, -0.011612, 0.022757], [10.541906, -0.596045, 21.284435], [10.52804, 2.334243, 21.281693], [2.933391, 2.902928, 0.02994], [2.92452, 5.825294, 0.01866], [1.521704, 1.430472, 2.105315], [10.181719, 1.474378, 2.102655], [10.210589, 4.328117, 2.10591], [4.398439, 4.375154, 2.007689], [7.332404, 1.491991, 2.088467], [2.927119, 2.980575, 4.077047], [2.999538, 5.84318, 4.086101], [5.789997, 2.891966, 4.082076], [8.782519, -0.060482, 4.091269], [8.772272, 2.928079, 4.448592], [2.66514, 2.088683, 14.695173], [10.899595, 3.244688, 14.727952], [4.416526, 4.351766, 14.695499], [6.684996, 2.592647, 14.699756], [9.050065, 0.87494, 15.101614], [4.676258, 2.34293, 12.613231], [4.152871, 6.467124, 12.742788], [9.307526, -1.093949, 12.747866], [8.789073, 2.868114, 12.727675], [11.089598, 1.210545, 12.708673], [9.614115, -3.181249, 10.666494], [9.057197, 0.880661, 10.6389], [2.618177, 2.079313, 10.626851], [10.823248, 3.246407, 10.671033], [4.400521, 4.411135, 10.639371], [8.78049, 2.932318, 8.662481], [2.410368, 4.08882, 8.540985], [4.699905, 2.396288, 8.563506], [4.097633, 6.398645, 8.564748], [9.304545, -1.129787, 8.561532], [10.775982, 3.274699, 6.580913], [4.386587, 4.383765, 6.210379], [6.77824, 2.632613, 6.576418], [9.106011, 0.945511, 6.572575], [2.593732, 2.007084, 6.565978], [4.718466, -0.642524, 17.211821], [10.514616, 5.240897, 16.844436], [7.623063, -0.532515, 17.240673], [1.834162, -0.609261, 17.235791], [7.536837, 5.25108, 17.239287], [6.107429, 0.891201, 19.200425], [9.058296, -2.10061, 19.215869], [6.149638, 6.696947, 19.309258], [9.078091, 3.828994, 19.196118], [9.11727, 6.685042, 19.20165], [5.855252, 2.910424, 0.017957], [7.624007, 5.240025, 21.290362], [4.699561, -0.583713, 21.279215], [8.765551, 5.818482, 0.02402], [5.845142, -0.007708, 0.019295], [7.355068, 4.344672, 2.109386], [4.34949, -1.448685, 2.102114], [4.37815, 1.409656, 2.101043], [7.317456, -1.46215, 2.005275], [4.415201, 7.326183, 2.095479], [8.760268, 5.891574, 4.085691], [5.920601, -0.002669, 4.072439], [11.624017, 5.821585, 4.088315], [5.863365, 5.762583, 4.094366], [2.935861, 0.000481, 4.436066], [8.494876, 4.853834, 14.726765], [4.918615, 0.328927, 14.698458], [7.181966, -1.484148, 14.733877], [9.600366, -3.092708, 14.73166], [6.134253, 6.704608, 15.099522], [10.501136, 5.263381, 12.71358], [7.011669, 0.565412, 12.718112], [6.455022, 4.678562, 12.711776], [2.89245, 0.01749, 12.696646], [5.194918, -1.767786, 12.739674], [6.733356, 2.626255, 10.629747], [6.142967, 6.719178, 10.637247], [8.486906, 4.975979, 10.666048], [4.976994, 0.293912, 10.630098], [7.297361, -1.454107, 10.674647], [2.948039, 0.025351, 8.641468], [5.315991, -1.735103, 8.561603], [10.534632, 5.317231, 8.570941], [7.008067, 0.563333, 8.536029], [6.384685, 4.701033, 8.547968], [4.945782, 0.381175, 6.55399], [7.312681, -1.440037, 6.220883], [3.857087, 8.432107, 6.583958], [6.203956, 6.779863, 6.569915], [8.450115, 4.941546, 6.59132]]}, "relaxed_by_dft_angstrom": {"symbols": ["Au", "Au", "Au", "Au", "Au", "Au", "Au", "Au", "Au", "Au", "Au", "Au", "Au", "Au", "Au", "Au", "Au", "Au", "Au", "Au", "Au", "Au", "Au", "Au", "Au", "Au", "Au", "Au", "Au", "Au", "Au", "Au", "Au", "Au", "Au", "Au", "Au", "Au", "Au", "Au", "Au", "Au", "Au", "Au", "Au", "Au", "Au", "Au", "Au", "Au", "Au", "Au", "Au", "Au", "Au", "Au", "Au", "Au", "Au", "Au", "Au", "Au", "Au", "Au", "Au", "Au", "Au", "Au", "Au", "Au", "Au", "Au", "Au", "Au", "Au", "Au", "Au", "Au", "Au", "Au", "Sc", "Au", "Au", "Au", "Au", "Au", "Au", "Au", "Au", "Au", "Au", "Au", "Au", "Au", "Au", "Au", "Au", "Au", "Au", "Au"], "cell": [[8.748961, -2.91632, 0.0], [2.91632, 8.748961, 0.0], [1.749792, -0.583264, 21.268301]], "positions": [[10.511941, 2.253175, 17.233664], [4.681208, 2.32702, 16.832389], [4.668011, 5.281313, 17.218542], [7.646502, 2.346404, 17.215979], [10.472432, -0.621988, 17.217007], [11.93256, 3.793421, 19.200287], [6.128209, 3.741594, 19.21677], [9.066237, 0.864786, 19.308389], [3.258916, 0.903581, 19.196383], [3.277479, 3.755243, 19.201655], [0.023512, -0.011612, 0.022757], [10.541906, -0.596045, 21.284435], [10.52804, 2.334243, 21.281693], [2.933391, 2.902928, 0.02994], [2.92452, 5.825294, 0.01866], [1.521704, 1.430472, 2.105315], [10.181719, 1.474378, 2.102655], [10.210589, 4.328117, 2.10591], [4.398439, 4.375154, 2.007689], [7.332404, 1.491991, 2.088467], [2.927119, 2.980575, 4.077047], [2.999538, 5.84318, 4.086101], [5.789997, 2.891966, 4.082076], [8.782519, -0.060482, 4.091269], [8.772272, 2.928079, 4.448592], [2.66514, 2.088683, 14.695173], [10.899595, 3.244688, 14.727952], [4.416526, 4.351766, 14.695499], [6.684996, 2.592647, 14.699756], [9.050065, 0.87494, 15.101614], [4.676258, 2.34293, 12.613231], [4.152871, 6.467124, 12.742788], [9.307526, -1.093949, 12.747866], [8.789073, 2.868114, 12.727675], [11.089598, 1.210545, 12.708673], [9.614115, -3.181249, 10.666494], [9.057197, 0.880661, 10.6389], [2.618177, 2.079313, 10.626851], [10.823248, 3.246407, 10.671033], [4.400521, 4.411135, 10.639371], [8.78049, 2.932318, 8.662481], [2.410368, 4.08882, 8.540985], [4.699905, 2.396288, 8.563506], [4.097633, 6.398645, 8.564748], [9.304545, -1.129787, 8.561532], [10.775982, 3.274699, 6.580913], [4.386587, 4.383765, 6.210379], [6.77824, 2.632613, 6.576418], [9.106011, 0.945511, 6.572575], [2.593732, 2.007084, 6.565978], [4.718466, -0.642524, 17.211821], [10.514616, 5.240897, 16.844436], [7.623063, -0.532515, 17.240673], [1.834162, -0.609261, 17.235791], [7.536837, 5.25108, 17.239287], [6.107429, 0.891201, 19.200425], [9.058296, -2.10061, 19.215869], [6.149638, 6.696947, 19.309258], [9.078091, 3.828994, 19.196118], [9.11727, 6.685042, 19.20165], [5.855252, 2.910424, 0.017957], [7.624007, 5.240025, 21.290362], [4.699561, -0.583713, 21.279215], [8.765551, 5.818482, 0.02402], [5.845142, -0.007708, 0.019295], [7.355068, 4.344672, 2.109386], [4.34949, -1.448685, 2.102114], [4.37815, 1.409656, 2.101043], [7.317456, -1.46215, 2.005275], [4.415201, 7.326183, 2.095479], [8.760268, 5.891574, 4.085691], [5.920601, -0.002669, 4.072439], [11.624017, 5.821585, 4.088315], [5.863365, 5.762583, 4.094366], [2.935861, 0.000481, 4.436066], [8.494876, 4.853834, 14.726765], [4.918615, 0.328927, 14.698458], [7.181966, -1.484148, 14.733877], [9.600366, -3.092708, 14.73166], [6.134253, 6.704608, 15.099522], [10.501136, 5.263381, 12.71358], [7.011669, 0.565412, 12.718112], [6.455022, 4.678562, 12.711776], [2.89245, 0.01749, 12.696646], [5.194918, -1.767786, 12.739674], [6.733356, 2.626255, 10.629747], [6.142967, 6.719178, 10.637247], [8.486906, 4.975979, 10.666048], [4.976994, 0.293912, 10.630098], [7.297361, -1.454107, 10.674647], [2.948039, 0.025351, 8.641468], [5.315991, -1.735103, 8.561603], [10.534632, 5.317231, 8.570941], [7.008067, 0.563333, 8.536029], [6.384685, 4.701033, 8.547968], [4.945782, 0.381175, 6.55399], [7.312681, -1.440037, 6.220883], [3.857087, 8.432107, 6.583958], [6.203956, 6.779863, 6.569915], [8.450115, 4.941546, 6.59132]]}}], "run_times": ["r²SCAN equation of state in the DFT code (1 atoms): 14 s on 16 vCPUs (Intel Xeon).", "vibrations with the learned potential PET-OMat (108 atoms): 68 s on 16 vCPUs (Intel Xeon).", "search for sites, and vibrations, with the learned potential PET-OMat, 4 runs (96 to 108 atoms): 111 to 233 s each on 16 vCPUs (AMD EPYC, Intel Xeon).", "r²SCAN relaxation, 7 runs (96 to 108 atoms): 122 to 368 s each on 16 vCPUs (AMD EPYC, Intel Xeon).", "search for the boundary's structure with the learned potential PET-OMat, 3 runs (96 to 100 atoms): 54 to 71 s each on 16 vCPUs (AMD EPYC, Intel Xeon).", "r²SCAN relaxation, 7 runs (96 to 100 atoms): 133 to 356 s each on 60 vCPUs (AMD EPYC)."]}